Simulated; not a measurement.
{"material": "La in Ti at 900 K", "family": "solutes at the grain boundaries of liners, plugs and other chip metals", "design": {"metal": "Ti", "solute": "La", "kelvin": 900}, "subject": "A solute's segregation to high-angle grain boundaries of a metal", "method": "The DFT code: r²SCAN with PAW at 420 eV and Gaussian smearing of 0.2 eV, extrapolated to none, with spin where the host is Co, and a starting spin on solutes that may keep one. One solute lies in a crystal of 96 to 128 atoms, or at one of three high-angle boundaries in a periodic bicrystal of 80 to 112. The learned potential PET-OMat (or PET-MAD, for Ti, and for O and F in Co, Mo and W) picks up to four sites at each, and DFT relaxes them. The boundaries' widths, the harmonic vibrations and the thermal expansion come from such a potential. White and Coghlan's isotherm combines the sites. Each energy is corrected, from DFT's stress, for the strain that the cell would release if the grain could swell or the boundary widen. The boundary's stiffness is the potential's.", "check_against_measurements": {"summary": "No usable free energy of one solute was found measured in any of these metals, so the checks are on others. On fourteen pairs in Cu, Ni, Al, Pt and Nb, the change between two solutes was 0.28 eV off, against 0.46 for predicting no change, and on ten in Fe it was 0.55 against 0.35, mostly since P and S were 1.1 and 0.7 eV too strong, with nearly every large change in the right direction. The measured values were about 0.6 of ours, so the error grows with the strength. Four pairs in hcp metals were checked, which is too few for a verdict. Ca and Y in Mg (−0.37 and −0.25 eV) were near the −0.32 and −0.27 that we derived from single boundaries' profiles (Mouhib 2024, whose own value from the peak is about −0.16, and Robson 2016). Co and Cr in Zr were too strong by 1.2 and 0.5 eV, against tracer diffusion's −0.07 and 0 (Corvalán Moya 2007), and the cause is unchecked. In an as-grown Ru film, which needn't be at equilibrium, one impurity that segregates in our calculation wasn't enriched at the boundaries (Wang and co-workers). Nothing checks the deepest site or the added volume, and the clean boundaries' energies, which the reports print, failed a check against hot metals, by threefold in W and Mo.", "properties": {"free energy of segregation to the boundaries": {"bar": "unchecked", "least_change_taken_as_resolved": "0.7 eV"}}, "failed": {"a clean boundary's energy": "an error in a change of 0.60 in the logarithm, against a bar of 0.30 and 0.50 for predicting no change"}}, "limits": "Three ordered boundaries stand for a polycrystal's. The sites fill independently, so solutes neither attract nor repel one another, beyond their own images 5 to 10 Å away. Whether the solute would dissolve or precipitate isn't tested. A site is set aside if the boundary rebuilds around it and stays so without the solute. In the small cell one grain can slide about 1 Å towards a solute. Such sites are kept, and their number is rough. A solute with no preference comes out near −0.05 eV, since the sites that are counted can make several monolayers. The boundaries in Ti, hcp Co and Au include twins or other boundaries of low energy, since some that are more general rebuild in the potential. r²SCAN in the DFT code gives hcp Co a fault of −75 mJ/m², against a measured 27 (Korner 1983), and magnetises Pd, which is held nonmagnetic here. The causes are unchecked. A solute with spin starts from one state in each cell, and no lower one is sought. In test cells of non-magnetic metals, of which only Cu's had a grain boundary, other starts lowered none by more than 0.13 eV, except Co in Au (0.7 eV). At the twist boundaries of Ti and hcp Co, the k-mesh lacks some of the cell's symmetry along its long axis, which the DFT code may warn of. The effect wasn't measured.", "values": [{"property": "volume that one dissolved atom adds", "value": 13.02, "unit": "Å³"}, {"property": "free energy of segregation to the boundaries", "value": -0.307, "unit": "eV"}, {"property": "segregation energy at the deepest site that was calculated", "value": -0.562, "unit": "eV"}], "free_energy_of_segregation_eV_by_kelvin": {"400": -0.278, "500": -0.29, "600": -0.297, "700": -0.3, "800": -0.303, "900": -0.307}, "report": "Ti is hcp here, with a = 2.935 Å, c = 4.637 Å and a bulk modulus of 118 GPa.\nIn the grain, La (in place of one Ti, 12 neighbours at 3.01–3.03 Å and the next at 4.10) changes the volume by +13.02 Å³, or +75% of one Ti atom's. The learned potential PET-MAD relaxed that cell, and r²SCAN relaxed it further.\nThe energy to move one La from the grain to each site, without vibrations, so that a negative one attracts it. The learned potential PET-MAD picked and first relaxed these sites, and r²SCAN in the DFT code relaxed them further wherever its forces asked for that. A site's number names a place in that clean boundary, and is the same for every solute in this metal. Its count can take in other sites that are nearly alike.\n  Σ13(31-40) tilt, clean 0.84 J/m² at 0 K:\n    -0.26 eV, counted as 2.0 sites/nm² (in place of one Ti, 0.7 Å from site 4, 11 neighbours at 2.70–3.35 Å and the next at 3.59)\n    -0.22 eV, counted as 2.0 sites/nm² (in place of one Ti, 0.8 Å from site 14, 13 neighbours at 2.74–3.53 Å and the next at 3.77)\n    -0.14 eV, counted as 2.0 sites/nm² (in place of one Ti, 0.2 Å from site 16, 12 neighbours at 2.76–3.21 Å and the next at 4.00)\n  (10-11) twin, clean 0.12 J/m² at 0 K:\n    -0.23 eV, counted as 6.4 sites/nm² (in place of one Ti, 0.1 Å from site 1, with like sites only 2.94 Å apart, 13 neighbours at 2.80–3.28 Å and the next at 3.93)\n    -0.14 eV, counted as 6.4 sites/nm² (in place of one Ti, 0.1 Å from site 4, with like sites only 2.94 Å apart, 12 neighbours at 2.80–3.28 Å and the next at 3.90)\n    -0.08 eV, counted as 6.4 sites/nm² (in place of one Ti, 0.2 Å from site 3, with like sites only 2.87 Å apart, 12 neighbours at 2.75–3.23 Å and the next at 3.82)\n  Σ7(0001) twist, clean 0.39 J/m² at 0 K:\n    -0.56 eV, counted as 3.8 sites/nm² (in place of one Ti, 0.1 Å from site 1, with like sites only 2.60 Å apart, 10 neighbours at 2.77–3.10 Å and the next at 3.94)\n    -0.10 eV, counted as 7.7 sites/nm² (in place of one Ti, 0.0 Å from site 7, with like sites only 2.86 Å apart, 12 neighbours at 3.00–3.06 Å and the next at 4.06)\nTo the three boundaries together, at 900 K and a quarter of a monolayer, the free energy of segregation is -0.31 eV. It would be -0.19 without the vibrations and thermal expansion, which are the learned potential's, on the structures that it relaxed.\nThe isotherm gives every solute a lone atom's energy, even on neighbouring sites. If only every second one could fill where like sites are marked as close, and no site but those listed, the free energy would be -0.27 eV.", "cells": [{"cell": "clean grain", "k_mesh": [5, 5, 4], "energy_eV": -240419.26746947475, "stress_GPa": [[-0.0823, -0.0, 0.0], [-0.0, -0.0823, 0.0], [0.0, 0.0, -0.0944]], "total_site_moment_bohr_magnetons": 0.0, "start_made_by": "the ideal lattice", "start_angstrom": {"symbols": ["Ti", "Ti", "Ti", "Ti", "Ti", "Ti", "Ti", "Ti", "Ti", "Ti", "Ti", "Ti", "Ti", "Ti", "Ti", "Ti", "Ti", "Ti", "Ti", "Ti", "Ti", "Ti", "Ti", "Ti", "Ti", "Ti", "Ti", "Ti", "Ti", "Ti", "Ti", "Ti", "Ti", "Ti", "Ti", "Ti", "Ti", "Ti", "Ti", "Ti", "Ti", "Ti", "Ti", "Ti", "Ti", "Ti", "Ti", "Ti", "Ti", "Ti", "Ti", "Ti", "Ti", "Ti", "Ti", "Ti", "Ti", "Ti", "Ti", "Ti", "Ti", "Ti", "Ti", "Ti", "Ti", "Ti", "Ti", "Ti", "Ti", "Ti", "Ti", "Ti", "Ti", "Ti", "Ti", "Ti", "Ti", "Ti", "Ti", "Ti", "Ti", "Ti", "Ti", "Ti", "Ti", "Ti", "Ti", "Ti", "Ti", "Ti", "Ti", "Ti", "Ti", "Ti", "Ti", "Ti"], "cell": [[11.7404, 0.0, 0.0], [-5.8702, 10.167485, 0.0], [0.0, 0.0, 13.9107]], "positions": [[0.0, 0.0, 0.0], [0.0, 1.694581, 2.31845], [0.0, 0.0, 4.6369], [0.0, 1.694581, 6.95535], [0.0, 0.0, 9.2738], [0.0, 1.694581, 11.59225], [-1.46755, 2.541871, 0.0], [-1.46755, 4.236452, 2.31845], [-1.46755, 2.541871, 4.6369], [-1.46755, 4.236452, 6.95535], [-1.46755, 2.541871, 9.2738], [-1.46755, 4.236452, 11.59225], [-2.9351, 5.083742, 0.0], [-2.9351, 6.778323, 2.31845], [-2.9351, 5.083742, 4.6369], [-2.9351, 6.778323, 6.95535], [-2.9351, 5.083742, 9.2738], [-2.9351, 6.778323, 11.59225], [-4.40265, 7.625613, 0.0], [-4.40265, 9.320194, 2.31845], [-4.40265, 7.625613, 4.6369], [-4.40265, 9.320194, 6.95535], [-4.40265, 7.625613, 9.2738], [-4.40265, 9.320194, 11.59225], [2.9351, 0.0, 0.0], [2.9351, 1.694581, 2.31845], [2.9351, 0.0, 4.6369], [2.9351, 1.694581, 6.95535], [2.9351, 0.0, 9.2738], [2.9351, 1.694581, 11.59225], [1.46755, 2.541871, 0.0], [1.46755, 4.236452, 2.31845], [1.46755, 2.541871, 4.6369], [1.46755, 4.236452, 6.95535], [1.46755, 2.541871, 9.2738], [1.46755, 4.236452, 11.59225], [0.0, 5.083742, 0.0], [0.0, 6.778323, 2.31845], [0.0, 5.083742, 4.6369], [0.0, 6.778323, 6.95535], [0.0, 5.083742, 9.2738], [0.0, 6.778323, 11.59225], [-1.46755, 7.625613, 0.0], [-1.46755, 9.320194, 2.31845], [-1.46755, 7.625613, 4.6369], [-1.46755, 9.320194, 6.95535], [-1.46755, 7.625613, 9.2738], [-1.46755, 9.320194, 11.59225], [5.8702, 0.0, 0.0], [5.8702, 1.694581, 2.31845], [5.8702, 0.0, 4.6369], [5.8702, 1.694581, 6.95535], [5.8702, 0.0, 9.2738], [5.8702, 1.694581, 11.59225], [4.40265, 2.541871, 0.0], [4.40265, 4.236452, 2.31845], [4.40265, 2.541871, 4.6369], [4.40265, 4.236452, 6.95535], [4.40265, 2.541871, 9.2738], [4.40265, 4.236452, 11.59225], [2.9351, 5.083742, 0.0], [2.9351, 6.778323, 2.31845], [2.9351, 5.083742, 4.6369], [2.9351, 6.778323, 6.95535], [2.9351, 5.083742, 9.2738], [2.9351, 6.778323, 11.59225], [1.46755, 7.625613, 0.0], [1.46755, 9.320194, 2.31845], [1.46755, 7.625613, 4.6369], [1.46755, 9.320194, 6.95535], [1.46755, 7.625613, 9.2738], [1.46755, 9.320194, 11.59225], [8.8053, 0.0, 0.0], [8.8053, 1.694581, 2.31845], [8.8053, 0.0, 4.6369], [8.8053, 1.694581, 6.95535], [8.8053, 0.0, 9.2738], [8.8053, 1.694581, 11.59225], [7.33775, 2.541871, 0.0], [7.33775, 4.236452, 2.31845], [7.33775, 2.541871, 4.6369], [7.33775, 4.236452, 6.95535], [7.33775, 2.541871, 9.2738], [7.33775, 4.236452, 11.59225], [5.8702, 5.083742, 0.0], [5.8702, 6.778323, 2.31845], [5.8702, 5.083742, 4.6369], [5.8702, 6.778323, 6.95535], [5.8702, 5.083742, 9.2738], [5.8702, 6.778323, 11.59225], [4.40265, 7.625613, 0.0], [4.40265, 9.320194, 2.31845], [4.40265, 7.625613, 4.6369], [4.40265, 9.320194, 6.95535], [4.40265, 7.625613, 9.2738], [4.40265, 9.320194, 11.59225]]}, "relaxed_by_dft_angstrom": {"symbols": ["Ti", "Ti", "Ti", "Ti", "Ti", "Ti", "Ti", "Ti", "Ti", "Ti", "Ti", "Ti", "Ti", "Ti", "Ti", "Ti", "Ti", "Ti", "Ti", "Ti", "Ti", "Ti", "Ti", "Ti", "Ti", "Ti", "Ti", "Ti", "Ti", "Ti", "Ti", "Ti", "Ti", "Ti", "Ti", "Ti", "Ti", "Ti", "Ti", "Ti", "Ti", "Ti", "Ti", "Ti", "Ti", "Ti", "Ti", "Ti", "Ti", "Ti", "Ti", "Ti", "Ti", "Ti", "Ti", "Ti", "Ti", "Ti", "Ti", "Ti", "Ti", "Ti", "Ti", "Ti", "Ti", "Ti", "Ti", "Ti", "Ti", "Ti", "Ti", "Ti", "Ti", "Ti", "Ti", "Ti", "Ti", "Ti", "Ti", "Ti", "Ti", "Ti", "Ti", "Ti", "Ti", "Ti", "Ti", "Ti", "Ti", "Ti", "Ti", "Ti", "Ti", "Ti", "Ti", "Ti"], "cell": [[11.7404, 0.0, 0.0], [-5.8702, 10.167485, 0.0], [0.0, 0.0, 13.9107]], "positions": [[-0.0, -0.0, -0.0], [0.0, 1.694581, 2.31845], [-0.0, -0.0, 4.6369], [0.0, 1.694581, 6.95535], [-0.0, -0.0, 9.2738], [0.0, 1.694581, 11.59225], [-1.46755, 2.541871, -0.0], [-1.46755, 4.236452, 2.31845], [-1.46755, 2.541871, 4.6369], [-1.46755, 4.236452, 6.95535], [-1.46755, 2.541871, 9.2738], [-1.46755, 4.236452, 11.59225], [-2.9351, 5.083742, -0.0], [-2.9351, 6.778323, 2.31845], [-2.9351, 5.083742, 4.6369], [-2.9351, 6.778323, 6.95535], [-2.9351, 5.083742, 9.2738], [-2.9351, 6.778323, 11.59225], [-4.40265, 7.625613, -0.0], [-4.40265, 9.320194, 2.31845], [-4.40265, 7.625613, 4.6369], [-4.40265, 9.320194, 6.95535], [-4.40265, 7.625613, 9.2738], [-4.40265, 9.320194, 11.59225], [2.9351, -0.0, -0.0], [2.9351, 1.694581, 2.31845], [2.9351, -0.0, 4.6369], [2.9351, 1.694581, 6.95535], [2.9351, -0.0, 9.2738], [2.9351, 1.694581, 11.59225], [1.46755, 2.541871, -0.0], [1.46755, 4.236452, 2.31845], [1.46755, 2.541871, 4.6369], [1.46755, 4.236452, 6.95535], [1.46755, 2.541871, 9.2738], [1.46755, 4.236452, 11.59225], [-0.0, 5.083742, -0.0], [-0.0, 6.778323, 2.31845], [-0.0, 5.083742, 4.6369], [-0.0, 6.778323, 6.95535], [-0.0, 5.083742, 9.2738], [-0.0, 6.778323, 11.59225], [-1.46755, 7.625613, -0.0], [-1.46755, 9.320194, 2.31845], [-1.46755, 7.625613, 4.6369], [-1.46755, 9.320194, 6.95535], [-1.46755, 7.625613, 9.2738], [-1.46755, 9.320194, 11.59225], [5.8702, -0.0, -0.0], [5.8702, 1.694581, 2.31845], [5.8702, -0.0, 4.6369], [5.8702, 1.694581, 6.95535], [5.8702, -0.0, 9.2738], [5.8702, 1.694581, 11.59225], [4.40265, 2.541871, -0.0], [4.40265, 4.236452, 2.31845], [4.40265, 2.541871, 4.6369], [4.40265, 4.236452, 6.95535], [4.40265, 2.541871, 9.2738], [4.40265, 4.236452, 11.59225], [2.9351, 5.083742, -0.0], [2.9351, 6.778323, 2.31845], [2.9351, 5.083742, 4.6369], [2.9351, 6.778323, 6.95535], [2.9351, 5.083742, 9.2738], [2.9351, 6.778323, 11.59225], [1.46755, 7.625613, -0.0], [1.46755, 9.320194, 2.31845], [1.46755, 7.625613, 4.6369], [1.46755, 9.320194, 6.95535], [1.46755, 7.625613, 9.2738], [1.46755, 9.320194, 11.59225], [8.8053, -0.0, -0.0], [8.8053, 1.694581, 2.31845], [8.8053, -0.0, 4.6369], [8.8053, 1.694581, 6.95535], [8.8053, -0.0, 9.2738], [8.8053, 1.694581, 11.59225], [7.33775, 2.541871, -0.0], [7.33775, 4.236452, 2.31845], [7.33775, 2.541871, 4.6369], [7.33775, 4.236452, 6.95535], [7.33775, 2.541871, 9.2738], [7.33775, 4.236452, 11.59225], [5.8702, 5.083742, -0.0], [5.8702, 6.778323, 2.31845], [5.8702, 5.083742, 4.6369], [5.8702, 6.778323, 6.95535], [5.8702, 5.083742, 9.2738], [5.8702, 6.778323, 11.59225], [4.40265, 7.625613, -0.0], [4.40265, 9.320194, 2.31845], [4.40265, 7.625613, 4.6369], [4.40265, 9.320194, 6.95535], [4.40265, 7.625613, 9.2738], [4.40265, 9.320194, 11.59225]]}}, {"cell": "grain with one La", "site": "in place of one Ti, 12 neighbours at 3.01–3.03 Å and the next at 4.10", "energy_from_the_grain_eV": 0.0, "k_mesh": [5, 5, 4], "energy_eV": -244177.81885879097, "stress_GPa": [[-0.989, 0.0, -0.0], [0.0, -0.989, -0.0], [-0.0, -0.0, -1.045]], "total_site_moment_bohr_magnetons": 0.0, "start_made_by": "relaxation in the learned potential PET-MAD", "start_angstrom": {"symbols": ["La", "Ti", "Ti", "Ti", "Ti", "Ti", "Ti", "Ti", "Ti", "Ti", "Ti", "Ti", "Ti", "Ti", "Ti", "Ti", "Ti", "Ti", "Ti", "Ti", "Ti", "Ti", "Ti", "Ti", "Ti", "Ti", "Ti", "Ti", "Ti", "Ti", "Ti", "Ti", "Ti", "Ti", "Ti", "Ti", "Ti", "Ti", "Ti", "Ti", "Ti", "Ti", "Ti", "Ti", "Ti", "Ti", "Ti", "Ti", "Ti", "Ti", "Ti", "Ti", "Ti", "Ti", "Ti", "Ti", "Ti", "Ti", "Ti", "Ti", "Ti", "Ti", "Ti", "Ti", "Ti", "Ti", "Ti", "Ti", "Ti", "Ti", "Ti", "Ti", "Ti", "Ti", "Ti", "Ti", "Ti", "Ti", "Ti", "Ti", "Ti", "Ti", "Ti", "Ti", "Ti", "Ti", "Ti", "Ti", "Ti", "Ti", "Ti", "Ti", "Ti", "Ti", "Ti", "Ti"], "cell": [[11.7404, 0.0, 0.0], [-5.8702, 10.167485, 0.0], [0.0, 0.0, 13.9107]], "positions": [[0.000944, 0.003896, 0.004883], [0.000944, 1.791909, 2.407873], [0.000944, 0.003896, 4.637031], [0.000944, 1.684986, 6.960233], [0.000944, 0.003896, 9.283435], [0.000944, 1.791909, 11.512593], [-1.491055, 2.638285, 0.004883], [-1.48316, 4.248425, 2.336089], [-1.474169, 2.55018, 4.657892], [-1.459285, 4.244517, 6.960233], [-1.474169, 2.55018, 9.262574], [-1.48316, 4.248425, 11.584377], [-2.927055, 5.091739, 0.004883], [-2.935438, 6.763844, 2.336089], [-2.938188, 5.085311, 4.652796], [-2.926885, 6.786475, 6.960233], [-2.938188, 5.085311, 9.267671], [-2.935438, 6.763844, 11.584377], [-4.333808, 7.562078, 0.004883], [-4.320791, 9.277374, 2.407873], [-4.401666, 7.620754, 4.657892], [-4.413389, 9.330836, 6.960233], [-4.401666, 7.620754, 9.262574], [-4.320791, 9.277374, 11.512593], [3.028391, -0.021189, 0.004883], [2.904977, 1.680541, 2.318076], [2.943647, 0.008239, 4.657892], [2.949576, 1.70629, 6.960233], [2.943647, 0.008239, 9.262574], [2.904977, 1.680541, 11.60239], [1.492943, 2.638285, 0.004883], [1.485048, 4.248425, 2.336089], [1.476057, 2.55018, 4.657892], [1.461173, 4.244517, 6.960233], [1.476057, 2.55018, 9.262574], [1.485048, 4.248425, 11.584377], [0.000944, 5.100988, 0.004883], [0.000944, 6.782219, 2.332551], [0.000944, 5.085626, 4.641383], [0.000944, 6.782219, 6.960233], [0.000944, 5.085626, 9.279083], [0.000944, 6.782219, 11.587915], [-1.455045, 7.622835, 0.004883], [-1.451334, 9.334389, 2.336089], [-1.468349, 7.630516, 4.641383], [-1.466656, 9.315666, 6.960233], [-1.468349, 7.630516, 9.279083], [-1.451334, 9.334389, 11.584377], [5.871144, -0.004304, 0.004883], [5.871144, 1.69598, 2.318955], [5.871144, 0.008552, 4.652796], [5.871144, 1.701113, 6.960233], [5.871144, 0.008552, 9.267671], [5.871144, 1.69598, 11.601512], [4.405857, 2.547074, 0.004883], [4.401431, 4.241597, 2.318955], [4.405112, 2.546644, 4.63349], [4.405877, 4.23903, 6.960233], [4.405112, 2.546644, 9.286976], [4.401431, 4.241597, 11.601512], [2.928943, 5.091739, 0.004883], [2.937326, 6.763844, 2.336089], [2.940076, 5.085311, 4.652796], [2.928773, 6.786475, 6.960233], [2.940076, 5.085311, 9.267671], [2.937326, 6.763844, 11.584377], [1.456933, 7.622835, 0.004883], [1.453222, 9.334389, 2.336089], [1.470237, 7.630516, 4.641383], [1.468544, 9.315666, 6.960233], [1.470237, 7.630516, 9.279083], [1.453222, 9.334389, 11.584377], [8.713897, -0.021189, 0.004883], [8.837311, 1.680541, 2.318076], [8.798641, 0.008239, 4.657892], [8.792712, 1.70629, 6.960233], [8.798641, 0.008239, 9.262574], [8.837311, 1.680541, 11.60239], [7.336431, 2.547074, 0.004883], [7.340857, 4.241597, 2.318955], [7.337176, 2.546644, 4.63349], [7.336411, 4.23903, 6.960233], [7.337176, 2.546644, 9.286976], [7.340857, 4.241597, 11.601512], [5.871144, 5.085025, 0.004883], [5.871144, 6.818092, 2.318076], [5.871144, 5.085886, 4.63349], [5.871144, 6.766594, 6.960233], [5.871144, 5.085886, 9.286976], [5.871144, 6.818092, 11.60239], [4.335696, 7.562078, 0.004883], [4.322679, 9.277374, 2.407873], [4.403554, 7.620754, 4.657892], [4.415277, 9.330836, 6.960233], [4.403554, 7.620754, 9.262574], [4.322679, 9.277374, 11.512593]]}, "relaxed_by_dft_angstrom": {"symbols": ["La", "Ti", "Ti", "Ti", "Ti", "Ti", "Ti", "Ti", "Ti", "Ti", "Ti", "Ti", "Ti", "Ti", "Ti", "Ti", "Ti", "Ti", "Ti", "Ti", "Ti", "Ti", "Ti", "Ti", "Ti", "Ti", "Ti", "Ti", "Ti", "Ti", "Ti", "Ti", "Ti", "Ti", "Ti", "Ti", "Ti", "Ti", "Ti", "Ti", "Ti", "Ti", "Ti", "Ti", "Ti", "Ti", "Ti", "Ti", "Ti", "Ti", "Ti", "Ti", "Ti", "Ti", "Ti", "Ti", "Ti", "Ti", "Ti", "Ti", "Ti", "Ti", "Ti", "Ti", "Ti", "Ti", "Ti", "Ti", "Ti", "Ti", "Ti", "Ti", "Ti", "Ti", "Ti", "Ti", "Ti", "Ti", "Ti", "Ti", "Ti", "Ti", "Ti", "Ti", "Ti", "Ti", "Ti", "Ti", "Ti", "Ti", "Ti", "Ti", "Ti", "Ti", "Ti", "Ti"], "cell": [[11.7404, 0.0, 0.0], [-5.8702, 10.167485, 0.0], [0.0, 0.0, 13.9107]], "positions": [[0.000944, 0.003896, 0.004883], [0.000944, 1.812795, 2.416063], [0.000944, 0.003896, 4.613931], [0.000944, 1.659151, 6.960233], [0.000944, 0.003896, 9.306535], [0.000944, 1.812795, 11.504403], [-1.487641, 2.643636, 0.004883], [-1.484541, 4.244053, 2.342031], [-1.478345, 2.550899, 4.669597], [-1.45315, 4.246793, 6.960233], [-1.478345, 2.550899, 9.250869], [-1.484541, 4.244053, 11.578435], [-2.921395, 5.095006, 0.004883], [-2.939915, 6.764835, 2.342031], [-2.935834, 5.08667, 4.66224], [-2.921846, 6.79065, 6.960233], [-2.935834, 5.08667, 9.258226], [-2.939915, 6.764835, 11.578435], [-4.327467, 7.562359, 0.004883], [-4.302704, 9.266932, 2.416063], [-4.403132, 7.616778, 4.669597], [-4.435763, 9.343754, 6.960233], [-4.403132, 7.616778, 9.250869], [-4.302704, 9.266932, 11.504403], [3.031318, -0.026821, 0.004883], [2.915402, 1.686559, 2.338869], [2.946358, 0.011497, 4.669597], [2.962479, 1.713739, 6.960233], [2.946358, 0.011497, 9.250869], [2.915402, 1.686559, 11.581597], [1.489529, 2.643636, 0.004883], [1.486429, 4.244053, 2.342031], [1.480233, 2.550899, 4.669597], [1.455038, 4.246793, 6.960233], [1.480233, 2.550899, 9.250869], [1.486429, 4.244053, 11.578435], [0.000944, 5.101649, 0.004883], [0.000944, 6.782219, 2.336018], [0.000944, 5.085365, 4.635531], [0.000944, 6.782219, 6.960233], [0.000944, 5.085365, 9.284935], [0.000944, 6.782219, 11.584449], [-1.454472, 7.622505, 0.004883], [-1.45443, 9.337771, 2.342031], [-1.468575, 7.630646, 4.635531], [-1.467752, 9.309214, 6.960233], [-1.468575, 7.630646, 9.284935], [-1.45443, 9.337771, 11.578435], [5.871144, -0.010839, 0.004883], [5.871144, 1.698646, 2.316783], [5.871144, 0.005834, 4.66224], [5.871144, 1.703807, 6.960233], [5.871144, 0.005834, 9.258226], [5.871144, 1.698646, 11.603683], [4.403605, 2.545774, 0.004883], [4.40374, 4.240264, 2.316783], [4.406191, 2.547267, 4.632356], [4.40821, 4.237683, 6.960233], [4.406191, 2.547267, 9.28811], [4.40374, 4.240264, 11.603683], [2.923283, 5.095006, 0.004883], [2.941803, 6.764835, 2.342031], [2.937722, 5.08667, 4.66224], [2.923734, 6.79065, 6.960233], [2.937722, 5.08667, 9.258226], [2.941803, 6.764835, 11.578435], [1.45636, 7.622505, 0.004883], [1.456318, 9.337771, 2.342031], [1.470463, 7.630646, 4.635531], [1.46964, 9.309214, 6.960233], [1.470463, 7.630646, 9.284935], [1.456318, 9.337771, 11.578435], [8.71097, -0.026821, 0.004883], [8.826886, 1.686559, 2.338869], [8.79593, 0.011497, 4.669597], [8.779809, 1.713739, 6.960233], [8.79593, 0.011497, 9.250869], [8.826886, 1.686559, 11.581597], [7.338683, 2.545774, 0.004883], [7.338548, 4.240264, 2.316783], [7.336097, 2.547267, 4.632356], [7.334078, 4.237683, 6.960233], [7.336097, 2.547267, 9.28811], [7.338548, 4.240264, 11.603683], [5.871144, 5.087626, 0.004883], [5.871144, 6.806055, 2.338869], [5.871144, 5.08464, 4.632356], [5.871144, 6.751695, 6.960233], [5.871144, 5.08464, 9.28811], [5.871144, 6.806055, 11.581597], [4.329355, 7.562359, 0.004883], [4.304592, 9.266932, 2.416063], [4.40502, 7.616778, 4.669597], [4.437651, 9.343754, 6.960233], [4.40502, 7.616778, 9.250869], [4.304592, 9.266932, 11.504403]]}}, {"cell": "clean Σ13(31-40) tilt boundary", "k_mesh": [4, 3, 2], "energy_eV": -280478.9120762817, "stress_GPa": [[-3.136, -0.0759, -0.1435], [-0.0759, -0.3206, -0.0244], [-0.1435, -0.0244, -0.8672]], "total_site_moment_bohr_magnetons": 0.0, "start_made_by": "relaxation in the learned potential PET-MAD", "start_angstrom": {"symbols": ["Ti", "Ti", "Ti", "Ti", "Ti", "Ti", "Ti", "Ti", "Ti", "Ti", "Ti", "Ti", "Ti", "Ti", "Ti", "Ti", "Ti", "Ti", "Ti", "Ti", "Ti", "Ti", "Ti", "Ti", "Ti", "Ti", "Ti", "Ti", "Ti", "Ti", "Ti", "Ti", "Ti", "Ti", "Ti", "Ti", "Ti", "Ti", "Ti", "Ti", "Ti", "Ti", "Ti", "Ti", "Ti", "Ti", "Ti", "Ti", "Ti", "Ti", "Ti", "Ti", "Ti", "Ti", "Ti", "Ti", "Ti", "Ti", "Ti", "Ti", "Ti", "Ti", "Ti", "Ti", "Ti", "Ti", "Ti", "Ti", "Ti", "Ti", "Ti", "Ti", "Ti", "Ti", "Ti", "Ti", "Ti", "Ti", "Ti", "Ti", "Ti", "Ti", "Ti", "Ti", "Ti", "Ti", "Ti", "Ti", "Ti", "Ti", "Ti", "Ti", "Ti", "Ti", "Ti", "Ti", "Ti", "Ti", "Ti", "Ti", "Ti", "Ti", "Ti", "Ti", "Ti", "Ti", "Ti", "Ti", "Ti", "Ti", "Ti", "Ti"], "cell": [[9.2738, 0.0, 0.0], [0.0, 10.582654, 0.0], [2.086605, -4.938572, 19.524311]], "positions": [[8.28454, 0.054344, 15.128377], [10.50137, 6.194177, 14.885966], [7.538523, 2.852863, 15.818952], [10.363365, -1.494287, 15.483573], [8.005874, 5.680644, 16.382661], [10.213457, 1.228113, 16.4364], [7.984972, -2.030272, 17.153544], [10.044853, 4.093215, 16.814181], [7.900077, 0.761094, 18.014877], [10.309619, -3.689929, 17.655989], [7.80404, 3.67524, 18.53224], [10.24223, -0.876169, 18.376243], [7.956606, -4.107916, 19.294708], [10.191912, 2.090138, 19.084585], [1.199149, 3.616692, 0.462917], [3.434455, 9.814746, 0.252795], [1.148831, 6.582999, 1.17126], [3.587021, 2.03159, 1.015263], [1.081442, 9.396759, 1.891513], [3.490984, 4.945736, 1.532626], [1.346208, 1.613615, 2.733321], [3.40609, 7.737102, 2.393959], [1.177604, 4.478717, 3.111103], [3.385187, 0.026186, 3.164842], [1.027696, 7.201117, 4.06393], [3.852539, 2.853967, 3.72855], [0.889691, -0.487348, 4.661536], [3.106521, 5.652486, 4.419126], [9.22433, 2.667513, 14.161333], [3.19349, -2.632634, 14.402546], [8.777668, 5.357126, 13.477312], [1.925109, 0.89383, 13.749151], [9.54044, -2.452385, 12.815077], [2.073404, 3.833525, 13.125368], [9.078475, 0.382243, 12.218897], [2.203842, 6.518549, 12.106542], [9.113709, 3.333952, 11.418415], [2.378839, -1.214925, 11.834881], [9.151986, 6.068601, 10.530876], [2.144233, 1.670867, 11.042547], [9.231581, -1.655996, 10.125378], [2.240914, 4.457767, 10.149531], [9.150147, 1.249063, 9.397972], [2.15948, 7.362826, 9.422124], [9.246828, 4.035963, 8.504955], [2.239075, -0.361771, 9.016626], [9.012222, 6.921755, 7.712621], [2.277352, 2.372878, 8.129088], [9.187219, -0.811719, 7.44096], [2.312587, 5.324586, 7.328606], [9.317657, 1.873305, 6.422135], [1.850622, 8.159215, 6.732426], [9.465952, 4.813, 5.798351], [2.613393, 0.349703, 6.07019], [8.197571, 8.339464, 5.144956], [2.166732, 3.039317, 5.38617], [3.64764, 0.054344, 15.128377], [5.86447, 6.194177, 14.885966], [2.901623, 2.852863, 15.818952], [5.726465, -1.494287, 15.483573], [3.368974, 5.680644, 16.382661], [5.576557, 1.228113, 16.4364], [3.348072, -2.030272, 17.153544], [5.407953, 4.093215, 16.814181], [3.263177, 0.761094, 18.014877], [5.672719, -3.689929, 17.655989], [3.16714, 3.67524, 18.53224], [5.60533, -0.876169, 18.376243], [3.319706, -4.107916, 19.294708], [5.555012, 2.090138, 19.084585], [5.836049, 3.616692, 0.462917], [8.071355, 9.814746, 0.252795], [5.785731, 6.582999, 1.17126], [8.223921, 2.03159, 1.015263], [5.718342, 9.396759, 1.891513], [8.127884, 4.945736, 1.532626], [5.983108, 1.613615, 2.733321], [8.04299, 7.737102, 2.393959], [5.814504, 4.478717, 3.111103], [8.022087, 0.026186, 3.164842], [5.664596, 7.201117, 4.06393], [8.489439, 2.853967, 3.72855], [5.526591, -0.487348, 4.661536], [7.743421, 5.652486, 4.419126], [4.58743, 2.667513, 14.161333], [7.83039, -2.632634, 14.402546], [4.140768, 5.357126, 13.477312], [6.562009, 0.89383, 13.749151], [4.90354, -2.452385, 12.815077], [6.710304, 3.833525, 13.125368], [4.441575, 0.382243, 12.218897], [6.840742, 6.518549, 12.106542], [4.476809, 3.333952, 11.418415], [7.015739, -1.214925, 11.834881], [4.515086, 6.068601, 10.530876], [6.781133, 1.670867, 11.042547], [4.594681, -1.655996, 10.125378], [6.877814, 4.457767, 10.149531], [4.513247, 1.249063, 9.397972], [6.79638, 7.362826, 9.422124], [4.609928, 4.035963, 8.504955], [6.875975, -0.361771, 9.016626], [4.375322, 6.921755, 7.712621], [6.914252, 2.372878, 8.129088], [4.550319, -0.811719, 7.44096], [6.949487, 5.324586, 7.328606], [4.680757, 1.873305, 6.422135], [6.487522, 8.159215, 6.732426], [4.829052, 4.813, 5.798351], [7.250293, 0.349703, 6.07019], [3.560671, 8.339464, 5.144956], [6.803632, 3.039317, 5.38617]]}, "relaxed_by_dft_angstrom": {"symbols": ["Ti", "Ti", "Ti", "Ti", "Ti", "Ti", "Ti", "Ti", "Ti", "Ti", "Ti", "Ti", "Ti", "Ti", "Ti", "Ti", "Ti", "Ti", "Ti", "Ti", "Ti", "Ti", "Ti", "Ti", "Ti", "Ti", "Ti", "Ti", "Ti", "Ti", "Ti", "Ti", "Ti", "Ti", "Ti", "Ti", "Ti", "Ti", "Ti", "Ti", "Ti", "Ti", "Ti", "Ti", "Ti", "Ti", "Ti", "Ti", "Ti", "Ti", "Ti", "Ti", "Ti", "Ti", "Ti", "Ti", "Ti", "Ti", "Ti", "Ti", "Ti", "Ti", "Ti", "Ti", "Ti", "Ti", "Ti", "Ti", "Ti", "Ti", "Ti", "Ti", "Ti", "Ti", "Ti", "Ti", "Ti", "Ti", "Ti", "Ti", "Ti", "Ti", "Ti", "Ti", "Ti", "Ti", "Ti", "Ti", "Ti", "Ti", "Ti", "Ti", "Ti", "Ti", "Ti", "Ti", "Ti", "Ti", "Ti", "Ti", "Ti", "Ti", "Ti", "Ti", "Ti", "Ti", "Ti", "Ti", "Ti", "Ti", "Ti", "Ti"], "cell": [[9.2738, 0.0, 0.0], [0.0, 10.582654, 0.0], [2.086605, -4.938572, 19.524311]], "positions": [[8.266245, -0.003844, 15.125327], [10.488684, 6.119645, 14.911225], [7.601742, 2.863128, 15.837667], [10.343627, -1.551484, 15.533203], [7.991599, 5.681297, 16.443662], [10.244124, 1.194685, 16.413109], [7.950306, -2.040427, 17.19225], [10.093816, 4.073308, 16.882448], [7.910004, 0.767075, 17.980974], [10.285554, -3.683872, 17.661337], [7.833141, 3.657098, 18.557568], [10.222191, -0.878294, 18.394464], [7.947344, -4.088056, 19.29952], [10.214422, 2.043683, 19.083473], [1.176639, 3.663147, 0.464029], [3.443718, 9.794886, 0.247982], [1.16887, 6.585124, 1.153038], [3.55792, 2.049732, 0.989935], [1.105507, 9.390702, 1.886165], [3.481057, 4.939755, 1.566528], [1.297245, 1.633522, 2.665054], [3.440755, 7.747257, 2.355253], [1.146937, 4.512145, 3.134393], [3.399462, 0.025533, 3.103841], [1.047434, 7.258314, 4.0143], [3.789319, 2.843702, 3.709835], [0.902377, -0.412815, 4.636277], [3.124816, 5.710673, 4.422176], [9.23041, 2.62554, 14.116963], [3.206888, -2.692462, 14.452464], [8.82481, 5.311663, 13.444288], [1.936064, 0.812288, 13.72427], [9.512648, -2.419723, 12.813399], [2.11737, 3.764682, 13.100728], [9.10428, 0.410212, 12.159538], [2.169004, 6.491472, 12.125931], [9.143169, 3.333716, 11.389454], [2.366476, -1.235673, 11.780823], [9.128286, 6.096689, 10.534258], [2.159727, 1.670412, 11.020416], [9.245279, -1.649528, 10.119512], [2.241889, 4.450624, 10.15898], [9.149172, 1.256206, 9.388523], [2.145783, 7.356358, 9.427991], [9.231334, 4.036418, 8.527087], [2.262776, -0.389859, 9.013244], [9.024585, 6.942502, 7.76668], [2.247892, 2.373114, 8.158049], [9.222057, -0.784643, 7.421572], [2.286781, 5.296618, 7.387965], [9.273691, 1.942148, 6.446775], [1.878413, 8.126553, 6.734103], [9.454997, 4.894541, 5.823233], [2.566251, 0.395167, 6.103214], [8.184173, 8.399292, 5.095038], [2.160651, 3.08129, 5.43054], [3.629345, -0.003844, 15.125327], [5.851784, 6.119645, 14.911225], [2.964842, 2.863128, 15.837667], [5.706727, -1.551484, 15.533203], [3.354699, 5.681297, 16.443662], [5.607224, 1.194685, 16.413109], [3.313406, -2.040427, 17.19225], [5.456916, 4.073308, 16.882448], [3.273104, 0.767075, 17.980974], [5.648654, -3.683872, 17.661337], [3.196241, 3.657098, 18.557568], [5.585291, -0.878294, 18.394464], [3.310444, -4.088056, 19.29952], [5.577522, 2.043683, 19.083473], [5.813539, 3.663147, 0.464029], [8.080618, 9.794886, 0.247982], [5.80577, 6.585124, 1.153038], [8.19482, 2.049732, 0.989935], [5.742407, 9.390702, 1.886165], [8.117957, 4.939755, 1.566528], [5.934145, 1.633522, 2.665054], [8.077655, 7.747257, 2.355253], [5.783837, 4.512145, 3.134393], [8.036362, 0.025533, 3.103841], [5.684334, 7.258314, 4.0143], [8.426219, 2.843702, 3.709835], [5.539277, -0.412815, 4.636277], [7.761716, 5.710673, 4.422176], [4.59351, 2.62554, 14.116963], [7.843788, -2.692462, 14.452464], [4.18791, 5.311663, 13.444288], [6.572964, 0.812288, 13.72427], [4.875748, -2.419723, 12.813399], [6.75427, 3.764682, 13.100728], [4.46738, 0.410212, 12.159538], [6.805904, 6.491472, 12.125931], [4.506269, 3.333716, 11.389454], [7.003376, -1.235673, 11.780823], [4.491386, 6.096689, 10.534258], [6.796627, 1.670412, 11.020416], [4.608379, -1.649528, 10.119512], [6.878789, 4.450624, 10.15898], [4.512272, 1.256206, 9.388523], [6.782683, 7.356358, 9.427991], [4.594434, 4.036418, 8.527087], [6.899676, -0.389859, 9.013244], [4.387685, 6.942502, 7.76668], [6.884792, 2.373114, 8.158049], [4.585157, -0.784643, 7.421572], [6.923681, 5.296618, 7.387965], [4.636791, 1.942148, 6.446775], [6.515313, 8.126553, 6.734103], [4.818097, 4.894541, 5.823233], [7.203151, 0.395167, 6.103214], [3.547273, 8.399292, 5.095038], [6.797551, 3.08129, 5.43054]]}}, {"cell": "Σ13(31-40) tilt boundary with one La", "site": "in place of one Ti, 0.7 Å from site 4, 11 neighbours at 2.70–3.35 Å and the next at 3.59", "energy_from_the_grain_eV": -0.257, "k_mesh": [4, 3, 2], "energy_eV": -284237.717084261, "stress_GPa": [[-3.6511, -0.1593, -0.4327], [-0.1593, -1.7032, -0.2503], [-0.4327, -0.2503, -1.8361]], "total_site_moment_bohr_magnetons": 0.0, "start_made_by": "relaxation in the learned potential PET-MAD", "start_angstrom": {"symbols": ["Ti", "Ti", "Ti", "Ti", "Ti", "Ti", "Ti", "Ti", "Ti", "Ti", "Ti", "Ti", "Ti", "Ti", "Ti", "Ti", "Ti", "Ti", "Ti", "Ti", "Ti", "Ti", "Ti", "Ti", "Ti", "Ti", "Ti", "Ti", "Ti", "Ti", "Ti", "Ti", "Ti", "Ti", "Ti", "Ti", "Ti", "Ti", "Ti", "Ti", "Ti", "Ti", "Ti", "Ti", "Ti", "Ti", "Ti", "Ti", "Ti", "Ti", "Ti", "Ti", "Ti", "Ti", "Ti", "Ti", "Ti", "Ti", "Ti", "Ti", "Ti", "Ti", "Ti", "Ti", "Ti", "Ti", "Ti", "Ti", "Ti", "Ti", "Ti", "Ti", "Ti", "Ti", "Ti", "Ti", "Ti", "Ti", "Ti", "Ti", "Ti", "La", "Ti", "Ti", "Ti", "Ti", "Ti", "Ti", "Ti", "Ti", "Ti", "Ti", "Ti", "Ti", "Ti", "Ti", "Ti", "Ti", "Ti", "Ti", "Ti", "Ti", "Ti", "Ti", "Ti", "Ti", "Ti", "Ti", "Ti", "Ti", "Ti", "Ti"], "cell": [[9.2738, 0.0, 0.0], [0.0, 10.582654, 0.0], [2.086605, -4.938572, 19.524311]], "positions": [[8.272075, -0.06357, 15.139033], [10.495305, 6.063979, 14.87042], [7.602599, 2.803649, 15.8162], [10.350964, -1.587681, 15.54009], [7.977195, 5.6089, 16.394499], [10.224764, 1.152072, 16.422242], [7.923487, -2.095688, 17.204836], [10.091422, 4.019892, 16.844873], [7.876129, 0.706271, 17.975415], [10.265054, -3.745767, 17.577822], [7.802922, 3.566871, 18.491501], [10.168949, -0.917705, 18.410278], [7.899649, -4.132732, 19.179417], [10.18662, 1.970691, 19.078587], [1.115411, 3.646034, 0.496474], [3.420788, 9.737414, 0.183688], [1.127517, 6.546109, 1.164214], [3.41195, 1.93759, 0.86492], [1.083522, 9.366783, 1.84094], [3.39437, 4.904117, 1.554986], [1.16567, 1.65726, 2.677548], [3.431934, 7.689093, 2.336983], [1.032746, 4.548605, 3.210283], [3.317542, 0.001657, 3.068788], [1.082037, 7.36161, 3.995858], [3.657322, 2.818099, 3.472129], [0.854295, -0.348628, 4.654149], [3.12452, 5.747053, 4.40558], [9.235399, 2.581361, 14.086631], [3.221717, -2.744614, 14.473771], [8.840357, 5.262947, 13.431533], [1.938916, 0.759678, 13.758559], [9.531732, -2.452949, 12.814559], [2.138348, 3.725752, 13.080385], [9.124935, 0.388421, 12.208132], [2.223995, 6.464472, 12.11369], [9.183542, 3.356858, 11.363887], [2.394591, -1.238777, 11.803549], [9.179912, 6.107705, 10.529035], [2.209036, 1.663034, 11.067263], [9.314516, -1.594237, 10.188269], [2.318241, 4.438293, 10.136955], [9.235761, 1.322864, 9.436703], [2.206953, 7.382574, 9.462605], [9.324222, 4.077356, 8.446155], [2.294455, -0.353266, 8.967106], [9.145615, 7.082545, 7.855829], [2.376971, 2.39217, 8.147868], [9.195497, -0.731862, 7.496223], [2.387402, 5.410608, 7.396246], [9.442993, 1.912126, 6.643213], [1.915058, 8.243211, 6.722283], [9.611839, 5.134381, 5.870521], [2.655574, 0.531841, 6.024741], [8.247768, 8.464981, 5.155819], [2.21436, 3.194191, 5.47703], [3.64281, -0.049171, 15.127327], [5.85117, 6.057652, 14.872458], [2.964368, 2.807122, 15.811541], [5.704184, -1.600154, 15.533604], [3.340316, 5.619534, 16.406054], [5.584061, 1.156986, 16.416861], [3.278551, -2.079587, 17.225925], [5.447123, 4.022142, 16.846247], [3.243108, 0.714728, 17.980504], [5.600583, -3.738652, 17.585559], [3.170794, 3.593239, 18.52608], [5.547411, -0.922449, 18.381781], [3.235249, -4.160636, 19.264761], [5.541673, 1.995478, 19.074231], [5.726756, 3.610701, 0.538292], [8.021836, 9.708088, 0.193192], [5.766013, 6.51411, 1.134958], [8.118979, 1.983702, 0.849336], [5.681397, 9.273539, 1.818728], [8.045835, 4.892592, 1.575953], [5.68128, 1.426617, 2.288758], [8.060977, 7.699778, 2.343498], [5.625238, 4.667744, 3.193254], [7.986684, -0.141335, 2.890927], [5.742539, 7.379892, 4.061496], [7.72597, 2.589119, 3.963968], [5.574323, -0.324209, 4.571884], [7.756276, 5.831199, 4.514375], [4.590172, 2.578327, 14.064181], [7.872467, -2.759667, 14.488593], [4.197596, 5.275221, 13.417409], [6.567284, 0.743249, 13.778272], [4.871437, -2.465246, 12.794457], [6.771635, 3.713611, 13.112529], [4.491066, 0.389648, 12.190017], [6.8189, 6.405938, 12.146313], [4.584349, 3.380129, 11.310496], [7.036401, -1.296729, 11.866048], [4.562312, 6.114264, 10.460634], [6.825015, 1.616515, 11.134508], [4.608393, -1.603131, 10.112175], [6.95793, 4.445732, 10.122748], [4.518237, 1.286972, 9.428321], [6.861035, 7.475623, 9.542122], [4.709012, 4.125423, 8.40131], [6.938996, -0.402459, 9.172908], [4.425291, 7.139189, 7.790909], [6.837477, 2.183554, 8.435267], [4.677427, -0.516974, 7.370493], [6.943788, 5.720618, 7.519581], [4.819868, 2.180481, 6.151166], [6.514244, 8.31579, 6.774238], [4.961545, 5.090261, 5.824367], [7.198164, 0.463397, 6.24179], [3.580475, 8.483714, 5.081989], [7.236006, 3.629778, 6.482376]]}, "relaxed_by_dft_angstrom": {"symbols": ["Ti", "Ti", "Ti", "Ti", "Ti", "Ti", "Ti", "Ti", "Ti", "Ti", "Ti", "Ti", "Ti", "Ti", "Ti", "Ti", "Ti", "Ti", "Ti", "Ti", "Ti", "Ti", "Ti", "Ti", "Ti", "Ti", "Ti", "Ti", "Ti", "Ti", "Ti", "Ti", "Ti", "Ti", "Ti", "Ti", "Ti", "Ti", "Ti", "Ti", "Ti", "Ti", "Ti", "Ti", "Ti", "Ti", "Ti", "Ti", "Ti", "Ti", "Ti", "Ti", "Ti", "Ti", "Ti", "Ti", "Ti", "Ti", "Ti", "Ti", "Ti", "Ti", "Ti", "Ti", "Ti", "Ti", "Ti", "Ti", "Ti", "Ti", "Ti", "Ti", "Ti", "Ti", "Ti", "Ti", "Ti", "Ti", "Ti", "Ti", "Ti", "La", "Ti", "Ti", "Ti", "Ti", "Ti", "Ti", "Ti", "Ti", "Ti", "Ti", "Ti", "Ti", "Ti", "Ti", "Ti", "Ti", "Ti", "Ti", "Ti", "Ti", "Ti", "Ti", "Ti", "Ti", "Ti", "Ti", "Ti", "Ti", "Ti", "Ti"], "cell": [[9.2738, 0.0, 0.0], [0.0, 10.582654, 0.0], [2.086605, -4.938572, 19.524311]], "positions": [[8.27763, -0.045017, 15.10086], [10.503247, 6.063266, 14.855694], [7.571862, 2.8125, 15.809091], [10.331436, -1.574805, 15.538861], [7.95334, 5.625141, 16.397963], [10.194049, 1.141585, 16.427507], [7.891233, -2.072321, 17.194741], [10.059023, 4.022333, 16.829237], [7.842327, 0.707717, 17.973871], [10.241315, -3.730018, 17.575894], [7.774836, 3.580654, 18.494628], [10.139846, -0.921712, 18.415187], [7.877501, -4.127899, 19.184678], [10.155285, 1.984962, 19.064836], [1.114196, 3.630095, 0.498327], [3.390456, 9.750703, 0.173647], [1.109828, 6.542195, 1.14315], [3.419072, 1.944038, 0.888543], [1.066237, 9.351892, 1.816168], [3.406029, 4.915718, 1.569604], [1.180683, 1.591345, 2.62523], [3.398501, 7.702209, 2.335369], [1.079092, 4.524991, 3.171884], [3.312797, -0.025356, 3.075833], [1.062246, 7.347262, 3.956], [3.628452, 2.813177, 3.513814], [0.908871, -0.394443, 4.658553], [3.100423, 5.701866, 4.431111], [9.218989, 2.595316, 14.087244], [3.21892, -2.743103, 14.487458], [8.824359, 5.281568, 13.452753], [1.908686, 0.77777, 13.786267], [9.525964, -2.441441, 12.818908], [2.135852, 3.74831, 13.087247], [9.140221, 0.417917, 12.199386], [2.235523, 6.46603, 12.113197], [9.203546, 3.380732, 11.36596], [2.400207, -1.224799, 11.836596], [9.215487, 6.10752, 10.523175], [2.208743, 1.679555, 11.08732], [9.317336, -1.60442, 10.199009], [2.363938, 4.456833, 10.131516], [9.220401, 1.307369, 9.452348], [2.229994, 7.393568, 9.474783], [9.381373, 4.059876, 8.424117], [2.282323, -0.347751, 9.01551], [9.154326, 7.075563, 7.840391], [2.368474, 2.352763, 8.204778], [9.219736, -0.753761, 7.510751], [2.396749, 5.410043, 7.408667], [9.478744, 1.855921, 6.66619], [1.927286, 8.216727, 6.726834], [9.681927, 5.106012, 5.83806], [2.705932, 0.513402, 6.022812], [8.259684, 8.470526, 5.161654], [2.220405, 3.167956, 5.523268], [3.645388, -0.040014, 15.087327], [5.860285, 6.069231, 14.853644], [2.936045, 2.812589, 15.810468], [5.686249, -1.585192, 15.523372], [3.315668, 5.623104, 16.401945], [5.555534, 1.145736, 16.426034], [3.253414, -2.055856, 17.208558], [5.420027, 4.024746, 16.826827], [3.210241, 0.711048, 17.974138], [5.57366, -3.728083, 17.582463], [3.141935, 3.600016, 18.509741], [5.519601, -0.920139, 18.389496], [3.222232, -4.144641, 19.245697], [5.511429, 2.003984, 19.068975], [5.719096, 3.603517, 0.526635], [8.013121, 9.729446, 0.172501], [5.744813, 6.517129, 1.128326], [8.104286, 1.974834, 0.878136], [5.663157, 9.317088, 1.791603], [8.04022, 4.894647, 1.583553], [5.712238, 1.45577, 2.394731], [8.021483, 7.702092, 2.31585], [5.666233, 4.599832, 3.193891], [7.990843, -0.12492, 2.946933], [5.717065, 7.337134, 4.004302], [7.852483, 2.610174, 4.026395], [5.579122, -0.412139, 4.575228], [7.755824, 5.818833, 4.511365], [4.585052, 2.595529, 14.066384], [7.871883, -2.746839, 14.491381], [4.178399, 5.287827, 13.436151], [6.537029, 0.765519, 13.79966], [4.87407, -2.463189, 12.793109], [6.763583, 3.75364, 13.096537], [4.499237, 0.400467, 12.196542], [6.859526, 6.433943, 12.129974], [4.596259, 3.38352, 11.30952], [7.039103, -1.259788, 11.881914], [4.597551, 6.112342, 10.480091], [6.832783, 1.654884, 11.13546], [4.616496, -1.615028, 10.124881], [6.998303, 4.464016, 10.089646], [4.521165, 1.242765, 9.46859], [6.890396, 7.489536, 9.545849], [4.725221, 4.131156, 8.362679], [6.936562, -0.372386, 9.160546], [4.435887, 7.118001, 7.80313], [6.802832, 2.186853, 8.407631], [4.635301, -0.564137, 7.395285], [6.943424, 5.764386, 7.491206], [4.869336, 2.169386, 6.095782], [6.499564, 8.332904, 6.753909], [5.059988, 5.112691, 5.796696], [7.227194, 0.448825, 6.231984], [3.582575, 8.409397, 5.109869], [7.26314, 3.620376, 6.458062]]}}, {"cell": "Σ13(31-40) tilt boundary with one La", "site": "in place of one Ti, 0.8 Å from site 14, 13 neighbours at 2.74–3.53 Å and the next at 3.77", "energy_from_the_grain_eV": -0.218, "k_mesh": [4, 3, 2], "energy_eV": -284237.66941084655, "stress_GPa": [[-3.7147, -0.0801, -0.5268], [-0.0801, -1.5504, -0.2003], [-0.5268, -0.2003, -1.9275]], "total_site_moment_bohr_magnetons": 0.0, "start_made_by": "relaxation in the learned potential PET-MAD", "start_angstrom": {"symbols": ["Ti", "Ti", "Ti", "Ti", "Ti", "Ti", "Ti", "Ti", "Ti", "Ti", "Ti", "Ti", "Ti", "Ti", "Ti", "Ti", "Ti", "Ti", "Ti", "Ti", "Ti", "Ti", "Ti", "Ti", "Ti", "Ti", "Ti", "Ti", "Ti", "Ti", "Ti", "Ti", "Ti", "La", "Ti", "Ti", "Ti", "Ti", "Ti", "Ti", "Ti", "Ti", "Ti", "Ti", "Ti", "Ti", "Ti", "Ti", "Ti", "Ti", "Ti", "Ti", "Ti", "Ti", "Ti", "Ti", "Ti", "Ti", "Ti", "Ti", "Ti", "Ti", "Ti", "Ti", "Ti", "Ti", "Ti", "Ti", "Ti", "Ti", "Ti", "Ti", "Ti", "Ti", "Ti", "Ti", "Ti", "Ti", "Ti", "Ti", "Ti", "Ti", "Ti", "Ti", "Ti", "Ti", "Ti", "Ti", "Ti", "Ti", "Ti", "Ti", "Ti", "Ti", "Ti", "Ti", "Ti", "Ti", "Ti", "Ti", "Ti", "Ti", "Ti", "Ti", "Ti", "Ti", "Ti", "Ti", "Ti", "Ti", "Ti", "Ti"], "cell": [[9.2738, 0.0, 0.0], [0.0, 10.582654, 0.0], [2.086605, -4.938572, 19.524311]], "positions": [[8.28224, -0.085834, 15.060335], [10.423466, 6.264847, 15.067129], [7.899245, 3.244926, 15.70244], [10.319388, -1.562525, 15.648379], [8.036134, 5.846288, 16.652959], [10.213165, 1.314587, 16.32389], [7.972624, -1.994234, 17.248359], [10.291823, 4.213236, 17.081957], [8.002032, 0.823738, 18.005112], [10.354696, -3.601273, 17.794155], [7.9496, 3.646934, 18.538557], [10.258158, -0.783271, 18.41953], [7.990568, -4.028263, 19.379192], [10.327304, 2.099523, 19.053551], [1.208422, 3.708692, 0.47492], [3.549043, 9.836673, 0.292536], [1.214499, 6.585009, 1.168865], [3.580585, 2.118177, 1.034759], [1.155807, 9.419779, 1.940501], [3.521612, 4.997412, 1.569562], [1.311949, 1.664078, 2.718382], [3.465625, 7.771782, 2.344374], [1.171819, 4.524283, 3.128209], [3.427442, 0.06988, 3.124477], [1.05411, 7.267114, 4.023254], [3.804058, 2.881325, 3.725309], [0.911382, -0.403222, 4.648966], [3.127995, 5.736874, 4.414829], [8.566459, 2.159401, 13.525912], [3.155688, -2.658391, 14.459669], [8.780183, 5.278684, 13.49257], [1.704662, 0.483717, 13.730163], [9.527977, -2.484861, 12.857289], [1.935917, 3.387427, 13.6315], [9.071956, 0.190986, 12.024222], [2.090085, 6.343532, 12.183166], [9.082981, 3.396139, 11.195316], [2.313807, -1.38075, 11.705235], [9.07571, 6.077198, 10.495456], [2.061331, 1.575165, 10.958325], [9.184503, -1.74398, 10.047828], [2.209429, 4.437298, 10.120735], [9.085141, 1.231475, 9.324624], [2.119735, 7.296242, 9.433047], [9.203636, 4.050356, 8.458235], [2.21482, -0.429855, 9.013172], [9.002025, 6.942649, 7.734007], [2.203447, 2.337918, 8.168248], [9.206387, -0.78405, 7.38551], [2.267654, 5.295848, 7.349509], [9.263663, 1.949893, 6.417041], [1.878912, 8.129824, 6.736501], [9.45569, 4.917817, 5.791107], [2.5568, 0.402954, 6.109924], [8.166894, 8.4221, 5.06934], [2.169124, 3.099014, 5.448123], [3.729667, 0.099707, 15.105135], [5.943564, 6.080166, 14.898355], [3.317793, 2.80032, 16.230042], [5.662235, -1.636059, 15.657254], [3.438143, 5.732965, 16.468603], [5.867814, 1.246459, 16.347204], [3.32295, -2.024635, 17.250576], [5.661275, 4.139404, 16.949383], [3.34818, 0.742167, 17.935419], [5.663825, -3.613208, 17.745112], [3.317019, 3.793853, 18.694312], [5.629299, -0.81778, 18.408914], [3.357764, -4.053647, 19.395708], [5.614545, 2.085906, 19.058124], [5.84971, 3.71016, 0.481634], [8.117651, 9.834642, 0.325058], [5.854588, 6.636983, 1.126823], [8.227727, 2.119213, 1.050093], [5.783332, 9.396693, 1.949615], [8.144839, 5.003158, 1.578555], [5.94041, 1.653404, 2.69622], [8.119802, 7.782836, 2.352419], [5.805569, 4.536215, 3.12826], [8.058611, 0.071471, 3.134274], [5.688538, 7.269049, 3.999309], [8.428123, 2.882792, 3.718447], [5.538691, -0.393134, 4.661349], [7.767588, 5.738527, 4.411194], [4.915139, 2.689439, 14.207818], [7.772926, -2.692479, 14.415068], [4.174943, 5.296396, 13.468062], [6.342652, 0.476084, 13.682063], [4.850686, -2.418243, 12.849596], [6.68363, 3.898962, 12.847959], [4.335132, 0.417863, 12.098724], [6.80643, 6.522029, 12.09516], [4.441705, 3.309344, 11.345691], [6.916591, -1.310215, 11.656743], [4.447225, 6.081582, 10.605615], [6.749915, 1.668324, 11.104772], [4.555462, -1.673503, 10.085194], [6.801354, 4.436311, 10.063342], [4.466608, 1.253372, 9.391944], [6.724142, 7.329226, 9.3732], [4.537768, 4.046551, 8.489961], [6.86101, -0.407833, 8.997227], [4.366259, 6.926134, 7.76163], [6.84236, 2.372959, 8.159984], [4.562472, -0.783415, 7.414104], [6.907603, 5.298638, 7.32553], [4.624824, 1.950073, 6.444922], [6.499789, 8.133656, 6.720768], [4.814175, 4.916309, 5.796671], [7.190784, 0.412985, 6.116217], [3.543039, 8.420387, 5.078195], [6.795245, 3.095281, 5.433315]]}, "relaxed_by_dft_angstrom": {"symbols": ["Ti", "Ti", "Ti", "Ti", "Ti", "Ti", "Ti", "Ti", "Ti", "Ti", "Ti", "Ti", "Ti", "Ti", "Ti", "Ti", "Ti", "Ti", "Ti", "Ti", "Ti", "Ti", "Ti", "Ti", "Ti", "Ti", "Ti", "Ti", "Ti", "Ti", "Ti", "Ti", "Ti", "La", "Ti", "Ti", "Ti", "Ti", "Ti", "Ti", "Ti", "Ti", "Ti", "Ti", "Ti", "Ti", "Ti", "Ti", "Ti", "Ti", "Ti", "Ti", "Ti", "Ti", "Ti", "Ti", "Ti", "Ti", "Ti", "Ti", "Ti", "Ti", "Ti", "Ti", "Ti", "Ti", "Ti", "Ti", "Ti", "Ti", "Ti", "Ti", "Ti", "Ti", "Ti", "Ti", "Ti", "Ti", "Ti", "Ti", "Ti", "Ti", "Ti", "Ti", "Ti", "Ti", "Ti", "Ti", "Ti", "Ti", "Ti", "Ti", "Ti", "Ti", "Ti", "Ti", "Ti", "Ti", "Ti", "Ti", "Ti", "Ti", "Ti", "Ti", "Ti", "Ti", "Ti", "Ti", "Ti", "Ti", "Ti", "Ti"], "cell": [[9.2738, 0.0, 0.0], [0.0, 10.582654, 0.0], [2.086605, -4.938572, 19.524311]], "positions": [[8.230938, -0.037649, 15.133148], [10.394694, 6.35351, 15.09476], [7.858681, 3.127994, 15.699572], [10.371157, -1.490979, 15.585659], [8.037962, 5.777933, 16.591838], [10.281453, 1.280682, 16.317015], [8.040801, -2.04589, 17.204227], [10.269893, 4.196178, 17.01763], [8.010214, 0.839435, 17.953784], [10.381714, -3.645085, 17.79679], [7.949273, 3.667359, 18.544322], [10.284199, -0.801789, 18.408386], [8.014062, -4.035358, 19.372264], [10.331507, 2.088494, 19.056075], [1.247553, 3.679106, 0.475251], [3.567427, 9.8243, 0.299972], [1.24617, 6.588265, 1.176656], [3.61633, 2.102035, 1.045065], [1.180618, 9.411713, 1.944377], [3.554276, 4.97319, 1.570382], [1.339157, 1.663358, 2.729218], [3.496793, 7.744228, 2.349473], [1.196875, 4.537428, 3.119323], [3.443308, 0.057638, 3.126907], [1.062192, 7.272442, 4.036832], [3.827908, 2.870629, 3.742194], [0.895831, -0.389375, 4.670946], [3.107124, 5.731764, 4.451222], [8.648924, 2.179088, 13.41984], [3.140565, -2.616203, 14.425046], [8.706056, 5.289991, 13.524399], [1.89591, 0.511032, 13.695594], [9.563459, -2.531646, 12.858519], [1.790781, 3.433437, 13.709133], [9.069157, 0.103417, 12.129571], [2.101375, 6.359595, 12.162588], [9.099973, 3.498209, 11.159618], [2.322358, -1.403924, 11.67335], [9.069153, 6.097961, 10.444798], [2.020592, 1.565915, 11.020462], [9.153994, -1.723337, 10.024033], [2.203107, 4.457794, 10.106604], [9.033816, 1.236763, 9.372897], [2.104629, 7.321248, 9.410176], [9.181772, 4.071781, 8.439779], [2.172969, -0.404032, 9.005747], [8.981826, 6.955605, 7.681582], [2.172513, 2.342774, 8.195361], [9.161932, -0.760876, 7.400753], [2.25165, 5.297737, 7.35697], [9.258256, 1.952197, 6.443004], [1.878572, 8.148301, 6.74503], [9.473251, 4.919266, 5.764953], [2.567412, 0.41083, 6.088953], [8.150334, 8.433781, 5.05333], [2.175375, 3.103672, 5.467232], [3.65136, 0.088955, 15.221595], [5.878761, 6.155761, 14.92968], [3.278635, 2.796393, 16.133756], [5.712575, -1.596393, 15.655918], [3.437476, 5.70187, 16.452845], [5.766266, 1.26553, 16.378041], [3.359146, -2.067131, 17.239082], [5.63419, 4.139267, 16.935175], [3.359862, 0.741526, 17.978973], [5.700553, -3.640881, 17.746029], [3.324592, 3.750508, 18.670428], [5.675404, -0.853476, 18.402871], [3.390377, -4.086978, 19.395563], [5.643924, 2.068285, 19.06912], [5.889947, 3.699593, 0.470832], [8.131912, 9.829236, 0.327683], [5.888962, 6.620056, 1.12159], [8.259584, 2.11103, 1.045915], [5.801916, 9.389808, 1.956366], [8.185901, 4.98644, 1.571534], [5.968255, 1.654783, 2.697061], [8.14825, 7.763062, 2.353518], [5.833934, 4.540825, 3.113829], [8.07306, 0.062438, 3.130734], [5.699407, 7.256021, 3.990511], [8.450202, 2.872357, 3.727982], [5.526977, -0.37499, 4.676402], [7.748324, 5.729423, 4.442419], [4.833684, 2.671635, 14.17694], [7.715096, -2.647938, 14.317961], [4.154742, 5.318304, 13.469645], [6.434538, 0.573717, 13.691251], [4.883288, -2.426546, 12.86522], [6.640088, 3.911414, 12.98109], [4.349991, 0.355406, 12.153218], [6.792504, 6.506609, 12.045005], [4.434929, 3.321572, 11.370233], [6.897781, -1.318798, 11.639915], [4.43087, 6.084062, 10.571432], [6.702444, 1.673554, 11.159652], [4.52944, -1.681064, 10.069133], [6.777831, 4.454241, 10.087967], [4.431851, 1.256423, 9.433641], [6.708494, 7.334874, 9.34973], [4.522895, 4.039447, 8.491347], [6.813914, -0.389073, 8.992823], [4.352792, 6.92293, 7.735832], [6.823437, 2.368032, 8.185381], [4.521404, -0.769093, 7.419761], [6.87994, 5.285863, 7.340321], [4.619743, 1.948106, 6.475975], [6.482908, 8.13843, 6.709824], [4.830777, 4.914369, 5.770584], [7.196855, 0.418539, 6.097175], [3.542809, 8.427543, 5.06364], [6.795908, 3.096324, 5.444366]]}}, {"cell": "Σ13(31-40) tilt boundary with one La", "site": "in place of one Ti, 0.2 Å from site 16, 12 neighbours at 2.76–3.21 Å and the next at 4.00", "energy_from_the_grain_eV": -0.142, "k_mesh": [4, 3, 2], "energy_eV": -284237.6051889209, "stress_GPa": [[-4.0958, -0.0031, -0.1693], [-0.0031, -1.0642, 0.1142], [-0.1693, 0.1142, -1.7953]], "total_site_moment_bohr_magnetons": 0.0, "start_made_by": "relaxation in the learned potential PET-MAD", "start_angstrom": {"symbols": ["Ti", "Ti", "Ti", "Ti", "Ti", "Ti", "Ti", "Ti", "Ti", "Ti", "Ti", "Ti", "Ti", "Ti", "Ti", "Ti", "Ti", "Ti", "Ti", "Ti", "Ti", "Ti", "Ti", "Ti", "Ti", "Ti", "Ti", "Ti", "Ti", "Ti", "Ti", "Ti", "Ti", "Ti", "La", "Ti", "Ti", "Ti", "Ti", "Ti", "Ti", "Ti", "Ti", "Ti", "Ti", "Ti", "Ti", "Ti", "Ti", "Ti", "Ti", "Ti", "Ti", "Ti", "Ti", "Ti", "Ti", "Ti", "Ti", "Ti", "Ti", "Ti", "Ti", "Ti", "Ti", "Ti", "Ti", "Ti", "Ti", "Ti", "Ti", "Ti", "Ti", "Ti", "Ti", "Ti", "Ti", "Ti", "Ti", "Ti", "Ti", "Ti", "Ti", "Ti", "Ti", "Ti", "Ti", "Ti", "Ti", "Ti", "Ti", "Ti", "Ti", "Ti", "Ti", "Ti", "Ti", "Ti", "Ti", "Ti", "Ti", "Ti", "Ti", "Ti", "Ti", "Ti", "Ti", "Ti", "Ti", "Ti", "Ti", "Ti"], "cell": [[9.2738, 0.0, 0.0], [0.0, 10.582654, 0.0], [2.086605, -4.938572, 19.524311]], "positions": [[8.193561, -0.028145, 15.306858], [10.489738, 6.090439, 14.92507], [7.597379, 2.844386, 15.864099], [10.341335, -1.554795, 15.550253], [7.99803, 5.661003, 16.465391], [10.244842, 1.200563, 16.434561], [7.957526, -2.080912, 17.232571], [10.107302, 4.073164, 16.933348], [7.917854, 0.773606, 18.04036], [10.295062, -3.693298, 17.67163], [7.833092, 3.650444, 18.591558], [10.216263, -0.880649, 18.398988], [7.954874, -4.101587, 19.31754], [10.222947, 2.048581, 19.104006], [1.179271, 3.66629, 0.476242], [3.447581, 9.791446, 0.270563], [1.170939, 6.596127, 1.177457], [3.559647, 2.043959, 0.993845], [1.110739, 9.401974, 1.901992], [3.484585, 4.945751, 1.561008], [1.299517, 1.645044, 2.673376], [3.442434, 7.758092, 2.372163], [1.149145, 4.530316, 3.135659], [3.403613, 0.044279, 3.121463], [1.050753, 7.273635, 4.037374], [3.791054, 2.861452, 3.689145], [0.906914, -0.401849, 4.636794], [3.139534, 5.731395, 4.407895], [9.294001, 2.726026, 14.222202], [3.178961, -2.71417, 14.455171], [8.807387, 5.307331, 13.463104], [2.044614, 0.852631, 13.756743], [9.531503, -2.512496, 12.827785], [2.132218, 3.728065, 13.110622], [9.071313, 0.466957, 12.184741], [2.145764, 6.423068, 12.134265], [9.160462, 3.4608, 11.340491], [2.415347, -1.315408, 11.751636], [9.116523, 6.128184, 10.496889], [2.23759, 1.745993, 10.948793], [9.23138, -1.723415, 10.050638], [2.254006, 4.485724, 10.119783], [9.171813, 1.362915, 9.295824], [2.152884, 7.379382, 9.419599], [9.234563, 4.071044, 8.488707], [2.249429, -0.35987, 9.05367], [9.022661, 6.962521, 7.749555], [2.257483, 2.399445, 8.11139], [9.225629, -0.74959, 7.41147], [2.290063, 5.330804, 7.356874], [9.276409, 1.968117, 6.403849], [1.879454, 8.160578, 6.743692], [9.453244, 4.913005, 5.810559], [2.556, 0.414907, 6.114193], [8.178661, 8.420425, 5.094355], [2.170712, 3.099614, 5.409765], [3.679159, -0.028465, 15.139853], [5.877005, 6.061548, 14.911436], [2.973803, 2.858037, 15.860518], [5.686492, -1.638211, 15.586959], [3.375817, 5.686005, 16.447916], [5.61026, 1.170665, 16.447606], [3.303227, -2.049599, 17.220044], [5.462063, 4.057156, 16.911785], [3.271872, 0.759359, 18.006612], [5.650774, -3.710306, 17.682733], [3.203743, 3.659391, 18.58173], [5.591031, -0.900388, 18.405029], [3.314713, -4.093753, 19.310393], [5.574814, 2.044354, 19.108011], [5.819344, 3.655805, 0.493332], [8.085286, 9.792214, 0.270161], [5.807892, 6.59843, 1.186193], [8.198566, 2.048503, 0.987215], [5.746424, 9.399195, 1.910536], [8.120064, 4.950193, 1.562426], [5.936896, 1.640491, 2.676719], [8.080477, 7.760417, 2.371554], [5.784539, 4.529491, 3.14198], [8.042055, 0.047104, 3.116354], [5.685537, 7.269593, 4.043243], [8.423849, 2.866137, 3.682716], [5.546309, -0.406344, 4.642657], [7.774903, 5.734133, 4.407871], [4.588832, 2.586002, 14.128532], [7.846321, -2.706801, 14.466502], [4.199983, 5.289062, 13.46022], [6.425268, 0.70887, 13.816604], [4.868198, -2.435288, 12.829136], [6.790659, 3.662422, 13.105432], [4.474181, 0.412454, 12.102891], [6.794925, 6.419353, 12.147475], [4.509325, 3.37996, 11.389659], [6.942857, -1.349379, 11.742562], [4.483456, 6.134481, 10.540052], [6.726277, 1.748108, 10.958847], [4.602681, -1.62876, 10.097255], [6.873137, 4.47049, 10.136121], [4.522363, 1.291512, 9.340004], [6.77049, 7.371632, 9.417873], [4.595961, 4.059903, 8.519861], [6.913747, -0.358244, 9.053577], [4.391106, 6.951955, 7.75585], [6.886366, 2.396346, 8.116404], [4.583068, -0.766552, 7.421969], [6.922865, 5.325334, 7.360623], [4.64169, 1.951507, 6.40638], [6.521826, 8.156753, 6.748101], [4.811454, 4.897623, 5.824123], [7.198903, 0.417355, 6.108247], [3.545252, 8.416435, 5.102137], [6.8048, 3.09749, 5.40963]]}, "relaxed_by_dft_angstrom": {"symbols": ["Ti", "Ti", "Ti", "Ti", "Ti", "Ti", "Ti", "Ti", "Ti", "Ti", "Ti", "Ti", "Ti", "Ti", "Ti", "Ti", "Ti", "Ti", "Ti", "Ti", "Ti", "Ti", "Ti", "Ti", "Ti", "Ti", "Ti", "Ti", "Ti", "Ti", "Ti", "Ti", "Ti", "Ti", "La", "Ti", "Ti", "Ti", "Ti", "Ti", "Ti", "Ti", "Ti", "Ti", "Ti", "Ti", "Ti", "Ti", "Ti", "Ti", "Ti", "Ti", "Ti", "Ti", "Ti", "Ti", "Ti", "Ti", "Ti", "Ti", "Ti", "Ti", "Ti", "Ti", "Ti", "Ti", "Ti", "Ti", "Ti", "Ti", "Ti", "Ti", "Ti", "Ti", "Ti", "Ti", "Ti", "Ti", "Ti", "Ti", "Ti", "Ti", "Ti", "Ti", "Ti", "Ti", "Ti", "Ti", "Ti", "Ti", "Ti", "Ti", "Ti", "Ti", "Ti", "Ti", "Ti", "Ti", "Ti", "Ti", "Ti", "Ti", "Ti", "Ti", "Ti", "Ti", "Ti", "Ti", "Ti", "Ti", "Ti", "Ti"], "cell": [[9.2738, 0.0, 0.0], [0.0, 10.582654, 0.0], [2.086605, -4.938572, 19.524311]], "positions": [[8.144218, -0.035496, 15.354201], [10.501255, 6.069601, 14.918207], [7.556724, 2.856465, 15.820595], [10.333999, -1.579276, 15.54733], [7.999417, 5.651646, 16.457476], [10.223837, 1.201389, 16.438537], [7.959521, -2.085289, 17.244375], [10.098987, 4.051584, 16.943786], [7.922515, 0.783043, 18.052216], [10.295337, -3.699025, 17.671381], [7.83908, 3.639151, 18.597976], [10.225246, -0.882699, 18.388127], [7.953254, -4.11068, 19.317614], [10.23723, 2.041892, 19.125346], [1.179578, 3.660781, 0.473834], [3.449499, 9.789039, 0.286746], [1.174945, 6.589997, 1.199005], [3.560507, 2.042531, 0.989876], [1.105749, 9.389806, 1.910823], [3.484889, 4.933014, 1.568984], [1.296044, 1.640849, 2.664274], [3.442807, 7.752814, 2.385947], [1.147956, 4.520057, 3.141101], [3.398476, 0.043411, 3.120023], [1.052529, 7.270387, 4.059955], [3.785144, 2.855297, 3.688674], [0.906315, -0.397921, 4.63538], [3.148304, 5.724494, 4.399492], [9.328666, 2.75273, 14.281536], [3.174834, -2.704018, 14.444023], [8.773722, 5.31231, 13.470586], [2.119545, 0.871648, 13.774221], [9.5163, -2.553176, 12.806567], [2.113526, 3.729362, 13.093984], [9.077952, 0.454463, 12.340443], [2.164718, 6.423344, 12.133014], [9.164153, 3.473934, 11.31033], [2.387168, -1.326551, 11.683831], [9.138645, 6.12468, 10.49449], [2.216265, 1.715168, 10.924532], [9.220343, -1.684969, 10.026543], [2.263651, 4.49153, 10.099251], [9.181095, 1.32638, 9.288374], [2.165949, 7.376052, 9.411221], [9.245034, 4.079803, 8.486267], [2.267816, -0.370615, 8.995488], [9.038398, 6.963873, 7.741248], [2.266806, 2.41316, 8.104888], [9.213736, -0.747788, 7.39876], [2.301753, 5.333084, 7.344746], [9.283028, 1.972098, 6.405073], [1.901636, 8.162538, 6.749987], [9.454689, 4.906423, 5.815344], [2.564869, 0.416779, 6.102454], [8.179601, 8.419465, 5.095774], [2.166879, 3.08966, 5.399631], [3.649712, -0.029161, 15.2028], [5.873427, 6.068658, 14.912541], [2.96081, 2.854653, 15.856253], [5.680979, -1.638056, 15.592259], [3.373848, 5.673127, 16.438436], [5.58796, 1.200043, 16.470277], [3.314171, -2.061094, 17.216972], [5.472294, 4.062254, 16.925919], [3.277956, 0.763595, 18.028463], [5.647874, -3.711486, 17.689779], [3.216202, 3.654568, 18.587579], [5.59533, -0.898162, 18.399228], [3.311578, -4.102199, 19.316604], [5.579489, 2.032955, 19.132333], [5.818847, 3.656101, 0.492499], [8.086833, 9.784648, 0.277458], [5.814763, 6.591261, 1.202118], [8.1972, 2.045559, 0.984337], [5.744309, 9.391519, 1.920792], [8.12373, 4.935916, 1.564138], [5.935226, 1.638169, 2.667965], [8.079011, 7.751965, 2.386431], [5.787871, 4.522556, 3.147919], [8.039911, 0.044822, 3.116382], [5.688857, 7.267532, 4.064995], [8.418023, 2.858186, 3.687773], [5.543645, -0.398886, 4.636666], [7.784909, 5.728314, 4.403063], [4.580315, 2.614193, 14.114674], [7.837754, -2.700108, 14.47141], [4.191023, 5.302441, 13.436793], [6.387364, 0.735257, 13.845743], [4.856053, -2.420867, 12.831532], [6.741954, 3.713215, 13.069529], [4.470468, 0.40258, 12.080869], [6.809941, 6.470734, 12.132929], [4.485838, 3.369195, 11.374793], [6.932284, -1.301154, 11.739447], [4.500213, 6.130623, 10.538036], [6.729204, 1.755452, 10.93533], [4.600107, -1.64199, 10.075152], [6.870668, 4.482877, 10.148547], [4.526191, 1.298229, 9.316075], [6.786195, 7.367108, 9.416279], [4.618931, 4.068107, 8.505419], [6.8863, -0.354955, 9.026961], [4.407017, 6.947971, 7.755556], [6.900239, 2.399508, 8.123037], [4.586837, -0.767701, 7.395409], [6.933264, 5.332531, 7.358145], [4.64834, 1.96568, 6.404152], [6.541208, 8.161306, 6.757382], [4.813785, 4.898467, 5.825711], [7.196475, 0.422486, 6.106524], [3.546747, 8.411143, 5.095514], [6.804895, 3.096562, 5.410403]]}}, {"cell": "clean (10-11) twin boundary", "k_mesh": [4, 6, 1], "energy_eV": -210366.14538684112, "stress_GPa": [[1.9174, 0.0083, -0.1148], [0.0083, -0.379, 0.297], [-0.1148, 0.297, -0.4918]], "total_site_moment_bohr_magnetons": 0.0, "start_made_by": "relaxation in the learned potential PET-MAD", "start_angstrom": {"symbols": ["Ti", "Ti", "Ti", "Ti", "Ti", "Ti", "Ti", "Ti", "Ti", "Ti", "Ti", "Ti", "Ti", "Ti", "Ti", "Ti", "Ti", "Ti", "Ti", "Ti", "Ti", "Ti", "Ti", "Ti", "Ti", "Ti", "Ti", "Ti", "Ti", "Ti", "Ti", "Ti", "Ti", "Ti", "Ti", "Ti", "Ti", "Ti", "Ti", "Ti", "Ti", "Ti", "Ti", "Ti", "Ti", "Ti", "Ti", "Ti", "Ti", "Ti", "Ti", "Ti", "Ti", "Ti", "Ti", "Ti", "Ti", "Ti", "Ti", "Ti", "Ti", "Ti", "Ti", "Ti", "Ti", "Ti", "Ti", "Ti", "Ti", "Ti", "Ti", "Ti", "Ti", "Ti", "Ti", "Ti", "Ti", "Ti", "Ti", "Ti", "Ti", "Ti", "Ti", "Ti"], "cell": [[8.8053, -0.0, 0.0], [-1.46755, 5.287906, 0.0], [-0.073378, 0.969449, 31.313173]], "positions": [[3.486124, 5.436102, 23.640529], [3.490704, 1.723911, 25.576501], [2.013436, 4.234139, 25.853377], [0.542851, 2.951038, 27.968863], [3.483304, 5.728514, 27.950425], [2.016021, 4.259084, 30.094539], [0.551189, 1.717879, 30.318815], [3.560421, 4.540173, 1.024664], [2.095589, 1.998968, 1.24894], [0.628306, 0.529538, 3.393053], [3.568759, 3.307015, 3.374616], [2.098174, 2.023913, 5.490102], [3.556006, 4.534141, 5.766978], [0.625486, 0.82195, 7.702949], [2.029194, 2.969499, 23.308551], [0.556047, 1.35005, 21.420337], [3.504996, 4.187497, 21.060325], [2.030999, 2.549173, 19.199311], [2.048123, 5.394744, 18.825165], [3.50841, 3.748591, 16.974285], [2.059592, 1.309107, 16.595718], [2.052018, 4.948945, 14.74776], [0.6032, 2.509461, 14.369194], [2.063487, 0.863308, 12.518314], [2.080611, 3.708879, 12.144168], [0.606614, 2.070555, 10.283154], [3.555563, 4.908002, 9.923141], [2.082416, 3.288553, 8.034928], [6.421224, 5.436102, 23.640529], [6.425804, 1.723911, 25.576501], [4.948536, 4.234139, 25.853377], [3.477951, 2.951038, 27.968863], [6.418404, 5.728514, 27.950425], [4.951121, 4.259084, 30.094539], [3.486289, 1.717879, 30.318815], [6.495521, 4.540173, 1.024664], [5.030689, 1.998968, 1.24894], [3.563406, 0.529538, 3.393053], [6.503859, 3.307015, 3.374616], [5.033274, 2.023913, 5.490102], [6.491106, 4.534141, 5.766978], [3.560586, 0.82195, 7.702949], [4.964294, 2.969499, 23.308551], [3.491147, 1.35005, 21.420337], [6.440096, 4.187497, 21.060325], [4.966099, 2.549173, 19.199311], [4.983223, 5.394744, 18.825165], [6.44351, 3.748591, 16.974285], [4.994692, 1.309107, 16.595718], [4.987118, 4.948945, 14.74776], [3.5383, 2.509461, 14.369194], [4.998587, 0.863308, 12.518314], [5.015711, 3.708879, 12.144168], [3.541714, 2.070555, 10.283154], [6.490663, 4.908002, 9.923141], [5.017516, 3.288553, 8.034928], [0.551024, 5.436102, 23.640529], [0.555604, 1.723911, 25.576501], [-0.921664, 4.234139, 25.853377], [6.413051, 2.951038, 27.968863], [0.548204, 5.728514, 27.950425], [-0.919079, 4.259084, 30.094539], [6.421389, 1.717879, 30.318815], [0.625321, 4.540173, 1.024664], [7.965789, 1.998968, 1.24894], [6.498506, 0.529538, 3.393053], [0.633659, 3.307015, 3.374616], [7.968374, 2.023913, 5.490102], [0.620906, 4.534141, 5.766978], [6.495686, 0.82195, 7.702949], [7.899394, 2.969499, 23.308551], [6.426247, 1.35005, 21.420337], [0.569896, 4.187497, 21.060325], [7.901199, 2.549173, 19.199311], [-0.886977, 5.394744, 18.825165], [0.57331, 3.748591, 16.974285], [7.929792, 1.309107, 16.595718], [-0.883082, 4.948945, 14.74776], [6.4734, 2.509461, 14.369194], [7.933687, 0.863308, 12.518314], [-0.854489, 3.708879, 12.144168], [6.476814, 2.070555, 10.283154], [0.620463, 4.908002, 9.923141], [-0.852684, 3.288553, 8.034928]]}, "relaxed_by_dft_angstrom": {"symbols": ["Ti", "Ti", "Ti", "Ti", "Ti", "Ti", "Ti", "Ti", "Ti", "Ti", "Ti", "Ti", "Ti", "Ti", "Ti", "Ti", "Ti", "Ti", "Ti", "Ti", "Ti", "Ti", "Ti", "Ti", "Ti", "Ti", "Ti", "Ti", "Ti", "Ti", "Ti", "Ti", "Ti", "Ti", "Ti", "Ti", "Ti", "Ti", "Ti", "Ti", "Ti", "Ti", "Ti", "Ti", "Ti", "Ti", "Ti", "Ti", "Ti", "Ti", "Ti", "Ti", "Ti", "Ti", "Ti", "Ti", "Ti", "Ti", "Ti", "Ti", "Ti", "Ti", "Ti", "Ti", "Ti", "Ti", "Ti", "Ti", "Ti", "Ti", "Ti", "Ti", "Ti", "Ti", "Ti", "Ti", "Ti", "Ti", "Ti", "Ti", "Ti", "Ti", "Ti", "Ti"], "cell": [[8.8053, 0.0, 0.0], [-1.46755, 5.287906, 0.0], [-0.073378, 0.969449, 31.313173]], "positions": [[3.495286, 5.414456, 23.63594], [3.494652, 1.707471, 25.536297], [2.023453, 4.215751, 25.852533], [0.554068, 2.956346, 27.962268], [3.489871, 5.748814, 27.931642], [2.02027, 4.261156, 30.074581], [0.552258, 1.728696, 30.354635], [3.559352, 4.529356, 0.988843], [2.09134, 1.996896, 1.268897], [0.621739, 0.509238, 3.411836], [3.557542, 3.301706, 3.381211], [2.088157, 2.042301, 5.490946], [3.552058, 4.550581, 5.807181], [0.616324, 0.843596, 7.707539], [2.031868, 2.946477, 23.2965], [0.565775, 1.336462, 21.414758], [3.506016, 4.17412, 21.056302], [2.039961, 2.541914, 19.194436], [2.046486, 5.387071, 18.822816], [3.515363, 3.746804, 16.9704], [2.055124, 1.305577, 16.597514], [2.056486, 4.952475, 14.745965], [0.596247, 2.511248, 14.373079], [2.065124, 0.870981, 12.520663], [2.071649, 3.716138, 12.149042], [0.605594, 2.083932, 10.287177], [3.545835, 4.92159, 9.92872], [2.079742, 3.311575, 8.046978], [6.430386, 5.414456, 23.63594], [6.429752, 1.707471, 25.536297], [4.958553, 4.215751, 25.852533], [3.489168, 2.956346, 27.962268], [6.424971, 5.748814, 27.931642], [4.95537, 4.261156, 30.074581], [3.487358, 1.728696, 30.354635], [6.494452, 4.529356, 0.988843], [5.02644, 1.996896, 1.268897], [3.556839, 0.509238, 3.411836], [6.492642, 3.301706, 3.381211], [5.023257, 2.042301, 5.490946], [6.487158, 4.550581, 5.807181], [3.551424, 0.843596, 7.707539], [4.966968, 2.946477, 23.2965], [3.500875, 1.336462, 21.414758], [6.441116, 4.17412, 21.056302], [4.975061, 2.541914, 19.194436], [4.981586, 5.387071, 18.822816], [6.450463, 3.746804, 16.9704], [4.990224, 1.305577, 16.597514], [4.991586, 4.952475, 14.745965], [3.531347, 2.511248, 14.373079], [5.000224, 0.870981, 12.520663], [5.006749, 3.716138, 12.149042], [3.540694, 2.083932, 10.287177], [6.480935, 4.92159, 9.92872], [5.014842, 3.311575, 8.046978], [0.560186, 5.414456, 23.63594], [0.559552, 1.707471, 25.536297], [-0.911647, 4.215751, 25.852533], [6.424268, 2.956346, 27.962268], [0.554771, 5.748814, 27.931642], [-0.91483, 4.261156, 30.074581], [6.422458, 1.728696, 30.354635], [0.624252, 4.529356, 0.988843], [7.96154, 1.996896, 1.268897], [6.491939, 0.509238, 3.411836], [0.622442, 3.301706, 3.381211], [7.958357, 2.042301, 5.490946], [0.616958, 4.550581, 5.807181], [6.486524, 0.843596, 7.707539], [7.902068, 2.946477, 23.2965], [6.435975, 1.336462, 21.414758], [0.570916, 4.17412, 21.056302], [7.910161, 2.541914, 19.194436], [-0.888614, 5.387071, 18.822816], [0.580263, 3.746804, 16.9704], [7.925324, 1.305577, 16.597514], [-0.878614, 4.952475, 14.745965], [6.466447, 2.511248, 14.373079], [7.935324, 0.870981, 12.520663], [-0.863451, 3.716138, 12.149042], [6.475794, 2.083932, 10.287177], [0.610735, 4.92159, 9.92872], [-0.855358, 3.311575, 8.046978]]}}, {"cell": "(10-11) twin boundary with one La", "site": "in place of one Ti, 0.1 Å from site 1, with like sites only 2.94 Å apart, 13 neighbours at 2.80–3.28 Å and the next at 3.93", "energy_from_the_grain_eV": -0.228, "k_mesh": [4, 6, 1], "energy_eV": -214124.93334943725, "stress_GPa": [[0.4866, -0.0416, -0.1052], [-0.0416, -1.3875, 0.2884], [-0.1052, 0.2884, -1.4195]], "total_site_moment_bohr_magnetons": 0.0, "start_made_by": "relaxation in the learned potential PET-MAD", "start_angstrom": {"symbols": ["Ti", "Ti", "Ti", "Ti", "Ti", "Ti", "Ti", "Ti", "Ti", "Ti", "Ti", "Ti", "Ti", "Ti", "Ti", "Ti", "Ti", "Ti", "Ti", "Ti", "Ti", "Ti", "Ti", "Ti", "Ti", "Ti", "Ti", "Ti", "Ti", "Ti", "Ti", "Ti", "Ti", "Ti", "Ti", "Ti", "Ti", "Ti", "Ti", "Ti", "Ti", "Ti", "Ti", "Ti", "Ti", "Ti", "Ti", "Ti", "Ti", "Ti", "Ti", "Ti", "Ti", "Ti", "Ti", "Ti", "Ti", "Ti", "Ti", "Ti", "La", "Ti", "Ti", "Ti", "Ti", "Ti", "Ti", "Ti", "Ti", "Ti", "Ti", "Ti", "Ti", "Ti", "Ti", "Ti", "Ti", "Ti", "Ti", "Ti", "Ti", "Ti", "Ti", "Ti"], "cell": [[8.8053, 0.0, 0.0], [-1.46755, 5.287906, 0.0], [-0.073378, 0.969449, 31.313173]], "positions": [[3.497518, 5.411499, 23.579872], [3.557779, 1.739257, 25.440402], [2.088155, 4.145505, 25.779139], [0.473108, 2.91881, 27.955561], [3.576817, 5.826604, 27.924014], [2.093803, 4.184233, 30.165031], [0.485579, 1.773522, 30.478802], [3.555719, 4.535398, 1.06724], [2.103988, 1.972223, 1.354403], [0.622994, 0.506954, 3.473122], [3.562542, 3.299314, 3.438264], [2.08889, 2.045522, 5.522158], [3.556241, 4.547236, 5.854595], [0.62127, 0.84606, 7.734975], [2.041547, 2.937399, 23.232015], [0.572469, 1.324087, 21.383595], [3.515472, 4.167857, 21.00741], [2.040866, 2.533692, 19.175361], [2.049028, 5.382891, 18.79587], [3.5139, 3.741451, 16.953599], [2.05932, 1.303662, 16.581245], [2.056738, 4.948984, 14.741108], [0.600129, 2.511003, 14.366565], [2.066378, 0.868692, 12.528653], [2.07426, 3.717673, 12.152875], [0.607867, 2.083028, 10.306429], [3.547501, 4.92523, 9.944988], [2.081298, 3.310214, 8.076337], [6.427393, 5.41528, 23.55808], [6.435995, 1.717433, 25.502506], [4.961347, 4.225907, 25.816363], [3.537088, 3.100186, 27.968483], [6.34562, 5.783549, 27.932523], [4.956791, 4.269179, 30.120126], [3.558246, 1.753475, 30.456114], [6.501557, 4.530617, 1.080457], [5.038814, 2.004978, 1.31901], [3.574894, 0.507454, 3.469715], [6.483218, 3.306435, 3.453349], [5.024904, 2.040361, 5.541018], [6.488798, 4.550056, 5.863557], [3.55202, 0.845638, 7.736044], [4.984496, 2.949635, 23.248928], [3.507951, 1.325659, 21.387549], [6.436057, 4.175995, 20.991469], [4.973176, 2.533978, 19.157991], [4.981702, 5.385872, 18.779839], [6.453762, 3.739909, 16.956525], [4.990128, 1.304261, 16.571965], [4.993821, 4.947555, 14.743681], [3.532733, 2.511748, 14.363798], [5.001904, 0.868671, 12.530568], [5.009573, 3.71884, 12.152052], [3.541347, 2.082298, 10.308335], [6.485531, 4.924071, 9.94366], [5.016062, 3.309836, 8.086133], [0.564481, 5.384045, 23.636458], [0.496038, 1.751008, 25.407206], [-0.981759, 4.185544, 25.738278], [6.446797, 3.026467, 27.970429], [0.581568, 5.723902, 27.938032], [-0.990534, 4.229251, 30.197793], [6.424137, 1.739636, 30.405343], [0.628389, 4.484027, 0.981592], [7.944071, 1.993023, 1.357868], [6.487013, 0.509511, 3.476313], [0.624014, 3.316516, 3.41906], [7.963398, 2.044029, 5.52437], [0.619039, 4.551382, 5.843507], [6.489313, 0.847101, 7.738052], [7.885463, 2.950047, 23.215209], [6.428417, 1.332498, 21.360871], [0.576083, 4.17289, 21.020799], [7.917437, 2.533513, 19.172281], [-0.88262, 5.384691, 18.791834], [0.583344, 3.740801, 16.957035], [7.929424, 1.304799, 16.57713], [-0.876589, 4.948358, 14.744183], [6.470127, 2.511496, 14.364376], [7.938225, 0.868, 12.529849], [-0.859451, 3.717298, 12.154207], [6.479692, 2.082453, 10.310041], [0.613347, 4.923525, 9.94472], [-0.850486, 3.311171, 8.077668]]}, "relaxed_by_dft_angstrom": {"symbols": ["Ti", "Ti", "Ti", "Ti", "Ti", "Ti", "Ti", "Ti", "Ti", "Ti", "Ti", "Ti", "Ti", "Ti", "Ti", "Ti", "Ti", "Ti", "Ti", "Ti", "Ti", "Ti", "Ti", "Ti", "Ti", "Ti", "Ti", "Ti", "Ti", "Ti", "Ti", "Ti", "Ti", "Ti", "Ti", "Ti", "Ti", "Ti", "Ti", "Ti", "Ti", "Ti", "Ti", "Ti", "Ti", "Ti", "Ti", "Ti", "Ti", "Ti", "Ti", "Ti", "Ti", "Ti", "Ti", "Ti", "Ti", "Ti", "Ti", "Ti", "La", "Ti", "Ti", "Ti", "Ti", "Ti", "Ti", "Ti", "Ti", "Ti", "Ti", "Ti", "Ti", "Ti", "Ti", "Ti", "Ti", "Ti", "Ti", "Ti", "Ti", "Ti", "Ti", "Ti"], "cell": [[8.8053, 0.0, 0.0], [-1.46755, 5.287906, 0.0], [-0.073378, 0.969449, 31.313173]], "positions": [[3.489737, 5.409077, 23.57212], [3.572366, 1.728278, 25.462891], [2.119091, 4.137163, 25.759108], [0.426584, 2.879763, 27.955975], [3.574389, 5.790135, 27.908049], [2.126236, 4.183352, 30.193489], [0.480298, 1.816449, 30.442784], [3.550128, 4.532534, 1.073973], [2.105736, 1.97359, 1.351422], [0.621098, 0.516508, 3.473159], [3.563868, 3.301484, 3.438203], [2.087886, 2.054391, 5.519242], [3.553187, 4.555611, 5.853057], [0.616405, 0.85428, 7.729847], [2.051602, 2.92502, 23.237381], [0.575986, 1.328614, 21.372938], [3.520319, 4.159853, 21.008207], [2.040764, 2.535226, 19.17622], [2.049156, 5.380707, 18.79854], [3.519258, 3.74322, 16.957084], [2.059956, 1.305206, 16.583323], [2.055684, 4.951713, 14.739782], [0.596911, 2.512577, 14.365288], [2.065045, 0.873356, 12.525997], [2.070606, 3.721875, 12.151724], [0.603271, 2.089237, 10.304251], [3.543201, 4.930688, 9.943962], [2.077409, 3.317674, 8.074511], [6.457056, 5.413744, 23.558785], [6.454718, 1.700077, 25.498322], [4.961537, 4.198482, 25.82191], [3.533701, 3.062635, 27.974221], [6.336635, 5.727878, 27.937205], [4.951885, 4.248819, 30.117616], [3.569078, 1.751602, 30.436855], [6.514826, 4.545006, 1.078663], [5.039864, 2.022093, 1.314048], [3.570534, 0.513574, 3.463227], [6.483561, 3.313767, 3.443554], [5.021678, 2.048908, 5.539388], [6.482546, 4.560526, 5.856236], [3.548557, 0.852548, 7.733444], [4.989609, 2.963503, 23.260578], [3.522833, 1.327779, 21.386073], [6.440813, 4.166916, 20.997197], [4.980004, 2.534582, 19.154437], [4.985436, 5.383996, 18.789495], [6.45357, 3.742407, 16.95879], [4.990633, 1.302204, 16.572205], [4.995768, 4.950689, 14.741972], [3.529337, 2.514303, 14.365742], [4.999574, 0.873749, 12.530055], [5.005275, 3.722238, 12.151351], [3.538535, 2.088716, 10.306158], [6.48139, 4.93003, 9.942051], [5.011873, 3.319136, 8.082064], [0.565085, 5.371394, 23.653268], [0.499747, 1.780696, 25.449167], [-1.006808, 4.201798, 25.729133], [6.417383, 2.979671, 27.972355], [0.603539, 5.677197, 27.954094], [-1.021941, 4.257043, 30.209835], [6.434615, 1.721408, 30.403216], [0.627766, 4.483339, 0.973981], [7.941357, 2.007638, 1.346495], [6.4815, 0.521404, 3.467535], [0.623525, 3.326812, 3.413779], [7.957431, 2.056583, 5.519824], [0.617393, 4.557273, 5.84208], [6.484402, 0.855682, 7.736536], [7.895748, 2.94729, 23.22473], [6.431537, 1.325718, 21.374014], [0.581502, 4.180626, 21.033863], [7.926181, 2.535243, 19.176089], [-0.879946, 5.381483, 18.792818], [0.587133, 3.742958, 16.952426], [7.927158, 1.305436, 16.581332], [-0.875945, 4.951657, 14.74495], [6.468529, 2.513902, 14.366079], [7.935796, 0.873168, 12.526983], [-0.863976, 3.721879, 12.154219], [6.475908, 2.089167, 10.308984], [0.608304, 4.930282, 9.942556], [-0.855444, 3.31962, 8.073464]]}}, {"cell": "(10-11) twin boundary with one La", "site": "in place of one Ti, 0.1 Å from site 4, with like sites only 2.94 Å apart, 12 neighbours at 2.80–3.28 Å and the next at 3.90", "energy_from_the_grain_eV": -0.139, "k_mesh": [4, 6, 1], "energy_eV": -214124.84191422787, "stress_GPa": [[0.6237, -0.0727, -0.0372], [-0.0727, -1.348, 0.3645], [-0.0372, 0.3645, -1.46]], "total_site_moment_bohr_magnetons": 0.0, "start_made_by": "relaxation in the learned potential PET-MAD", "start_angstrom": {"symbols": ["Ti", "Ti", "Ti", "Ti", "Ti", "Ti", "Ti", "Ti", "Ti", "Ti", "Ti", "Ti", "Ti", "Ti", "Ti", "Ti", "Ti", "Ti", "Ti", "Ti", "Ti", "Ti", "Ti", "Ti", "Ti", "Ti", "Ti", "Ti", "Ti", "La", "Ti", "Ti", "Ti", "Ti", "Ti", "Ti", "Ti", "Ti", "Ti", "Ti", "Ti", "Ti", "Ti", "Ti", "Ti", "Ti", "Ti", "Ti", "Ti", "Ti", "Ti", "Ti", "Ti", "Ti", "Ti", "Ti", "Ti", "Ti", "Ti", "Ti", "Ti", "Ti", "Ti", "Ti", "Ti", "Ti", "Ti", "Ti", "Ti", "Ti", "Ti", "Ti", "Ti", "Ti", "Ti", "Ti", "Ti", "Ti", "Ti", "Ti", "Ti", "Ti", "Ti", "Ti"], "cell": [[8.8053, 0.0, 0.0], [-1.46755, 5.287906, 0.0], [-0.073378, 0.969449, 31.313173]], "positions": [[3.41588, 5.379543, 23.514286], [3.397614, 1.749374, 25.50252], [2.039245, 4.284942, 25.861388], [0.544451, 2.973157, 27.957156], [3.479173, 5.728722, 28.082285], [2.013266, 4.237242, 30.118519], [0.556006, 1.728759, 30.396533], [3.554716, 4.520279, 1.0345], [2.094064, 1.986807, 1.318207], [0.629305, 0.503106, 3.454816], [3.553883, 3.299701, 3.419179], [2.091602, 2.038166, 5.51879], [3.557369, 4.544061, 5.83801], [0.621063, 0.841051, 7.723559], [2.036103, 2.954836, 23.248687], [0.557512, 1.33836, 21.357574], [3.497334, 4.177102, 20.982904], [2.031907, 2.536831, 19.148631], [2.04333, 5.388387, 18.762129], [3.523057, 3.739591, 16.950461], [2.056741, 1.304963, 16.559761], [2.060205, 4.945911, 14.734182], [0.598001, 2.509614, 14.350504], [2.068993, 0.865192, 12.51968], [2.076729, 3.714807, 12.141932], [0.609297, 2.079015, 10.296499], [3.550559, 4.919844, 9.933582], [2.083737, 3.30572, 8.06762], [6.504964, 5.33577, 23.563213], [6.45141, 1.700714, 25.549565], [4.877261, 4.212724, 25.898938], [3.487157, 2.947017, 27.962912], [6.440917, 5.75146, 28.093294], [4.961761, 4.249459, 30.138644], [3.489026, 1.714595, 30.407076], [6.501828, 4.524661, 1.040456], [5.022991, 1.988903, 1.334334], [3.560521, 0.504066, 3.454853], [6.492437, 3.300186, 3.424636], [5.027972, 2.036433, 5.515552], [6.490252, 4.543915, 5.841717], [3.555496, 0.840962, 7.722952], [4.905821, 2.988003, 23.205542], [3.50877, 1.338638, 21.338264], [6.447203, 4.161556, 21.007441], [4.98084, 2.53256, 19.159939], [4.988967, 5.38757, 18.795021], [6.450346, 3.740943, 16.951737], [4.998125, 1.303184, 16.567702], [4.995608, 4.946903, 14.732168], [3.53635, 2.510131, 14.354751], [5.003646, 0.865745, 12.519421], [5.011794, 3.714779, 12.14235], [3.544767, 2.078442, 10.29634], [6.485014, 4.919972, 9.931163], [5.017646, 3.305766, 8.065647], [0.554268, 5.419844, 23.605481], [0.654375, 1.792206, 25.481701], [-0.87048, 4.373586, 25.879353], [6.433747, 3.030286, 28.077074], [0.555541, 5.761366, 28.013705], [-0.908473, 4.251871, 30.134111], [6.422405, 1.731187, 30.442427], [0.630291, 4.523716, 1.036186], [7.971184, 1.994094, 1.33252], [6.498101, 0.501728, 3.447416], [0.625407, 3.299872, 3.419088], [7.960578, 2.036776, 5.515317], [0.620591, 4.544078, 5.838251], [6.489781, 0.841521, 7.724006], [7.962579, 2.968469, 23.21471], [6.43516, 1.306798, 21.42746], [0.58373, 4.184222, 21.010584], [7.916785, 2.53565, 19.169011], [-0.882069, 5.382009, 18.777867], [0.578901, 3.739264, 16.937831], [7.927471, 1.302234, 16.573297], [-0.878695, 4.94737, 14.731272], [6.472338, 2.509208, 14.357583], [7.93754, 0.866126, 12.516174], [-0.860137, 3.715161, 12.141237], [6.479164, 2.078986, 10.295382], [0.614782, 4.920401, 9.933121], [-0.850419, 3.305682, 8.066288]]}, "relaxed_by_dft_angstrom": {"symbols": ["Ti", "Ti", "Ti", "Ti", "Ti", "Ti", "Ti", "Ti", "Ti", "Ti", "Ti", "Ti", "Ti", "Ti", "Ti", "Ti", "Ti", "Ti", "Ti", "Ti", "Ti", "Ti", "Ti", "Ti", "Ti", "Ti", "Ti", "Ti", "Ti", "La", "Ti", "Ti", "Ti", "Ti", "Ti", "Ti", "Ti", "Ti", "Ti", "Ti", "Ti", "Ti", "Ti", "Ti", "Ti", "Ti", "Ti", "Ti", "Ti", "Ti", "Ti", "Ti", "Ti", "Ti", "Ti", "Ti", "Ti", "Ti", "Ti", "Ti", "Ti", "Ti", "Ti", "Ti", "Ti", "Ti", "Ti", "Ti", "Ti", "Ti", "Ti", "Ti", "Ti", "Ti", "Ti", "Ti", "Ti", "Ti", "Ti", "Ti", "Ti", "Ti", "Ti", "Ti"], "cell": [[8.8053, 0.0, 0.0], [-1.46755, 5.287906, 0.0], [-0.073378, 0.969449, 31.313173]], "positions": [[3.397653, 5.417409, 23.507896], [3.395456, 1.738346, 25.534478], [2.02535, 4.272454, 25.848221], [0.54365, 2.982649, 27.965399], [3.459091, 5.707502, 28.164766], [1.995493, 4.240889, 30.14516], [0.558713, 1.700609, 30.393363], [3.556196, 4.521243, 1.032603], [2.084232, 1.991908, 1.322355], [0.619951, 0.511984, 3.451557], [3.555967, 3.301502, 3.417661], [2.087947, 2.045573, 5.515361], [3.552482, 4.550303, 5.833906], [0.615631, 0.848904, 7.719767], [2.06942, 2.944368, 23.235777], [0.563262, 1.343376, 21.340815], [3.506046, 4.170607, 20.982787], [2.037294, 2.531753, 19.155917], [2.047865, 5.376798, 18.762718], [3.532522, 3.737918, 16.949243], [2.058155, 1.302368, 16.561882], [2.057246, 4.946584, 14.730743], [0.595231, 2.506935, 14.344404], [2.067893, 0.868717, 12.513161], [2.073197, 3.718652, 12.139493], [0.604537, 2.0855, 10.29451], [3.545233, 4.92679, 9.931077], [2.07937, 3.313993, 8.063866], [6.553382, 5.349676, 23.524895], [6.498152, 1.667058, 25.568058], [4.820894, 4.183212, 25.919304], [3.450939, 2.964755, 27.977747], [6.442963, 5.719058, 28.164916], [4.957093, 4.234497, 30.148549], [3.474365, 1.707093, 30.413854], [6.495316, 4.52311, 1.036069], [5.022827, 1.989399, 1.324584], [3.555539, 0.509085, 3.448893], [6.493364, 3.300821, 3.419891], [5.022404, 2.043958, 5.513244], [6.486147, 4.549918, 5.835657], [3.551167, 0.848506, 7.719266], [4.912753, 3.02704, 23.212919], [3.543342, 1.341056, 21.336738], [6.468083, 4.145764, 20.989587], [4.988979, 2.530692, 19.145602], [4.993485, 5.389656, 18.798553], [6.450938, 3.737858, 16.949326], [4.998212, 1.297812, 16.561406], [4.997725, 4.946421, 14.723256], [3.530716, 2.51077, 14.354349], [5.001046, 0.869953, 12.517098], [5.00637, 3.717267, 12.137101], [3.539422, 2.08509, 10.291701], [6.480692, 4.926626, 9.928485], [5.01321, 3.313332, 8.062976], [0.571287, 5.401558, 23.60501], [0.665551, 1.824782, 25.461847], [-0.853739, 4.393024, 25.872582], [6.42056, 3.029454, 28.047667], [0.55508, 5.739226, 28.077145], [-0.908727, 4.233772, 30.14938], [6.422576, 1.706099, 30.40662], [0.620092, 4.5303, 1.045423], [7.967036, 1.987418, 1.325643], [6.491255, 0.508922, 3.444468], [0.619895, 3.302804, 3.420526], [7.956843, 2.044062, 5.51575], [0.615927, 4.551219, 5.835717], [6.485388, 0.848228, 7.719301], [7.98662, 2.96927, 23.210503], [6.443172, 1.287957, 21.422774], [0.593712, 4.201337, 21.01693], [7.938161, 2.532472, 19.162052], [-0.873909, 5.369874, 18.772601], [0.586111, 3.737976, 16.925819], [7.925889, 1.297546, 16.568237], [-0.875145, 4.947274, 14.730048], [6.47033, 2.510265, 14.355169], [7.933063, 0.869409, 12.511089], [-0.866185, 3.718803, 12.13906], [6.475492, 2.085207, 10.291155], [0.60968, 4.926532, 9.9293], [-0.856146, 3.31394, 8.063252]]}}, {"cell": "(10-11) twin boundary with one La", "site": "in place of one Ti, 0.2 Å from site 3, with like sites only 2.87 Å apart, 12 neighbours at 2.75–3.23 Å and the next at 3.82", "energy_from_the_grain_eV": -0.082, "k_mesh": [4, 6, 1], "energy_eV": -214124.78251115207, "stress_GPa": [[0.5328, -0.0847, -0.1854], [-0.0847, -1.3505, 0.2839], [-0.1854, 0.2839, -1.4966]], "total_site_moment_bohr_magnetons": 0.0, "start_made_by": "relaxation in the learned potential PET-MAD", "start_angstrom": {"symbols": ["Ti", "Ti", "Ti", "Ti", "Ti", "Ti", "Ti", "Ti", "Ti", "Ti", "Ti", "Ti", "Ti", "Ti", "Ti", "Ti", "Ti", "Ti", "Ti", "Ti", "Ti", "Ti", "Ti", "Ti", "Ti", "Ti", "Ti", "Ti", "Ti", "Ti", "Ti", "Ti", "Ti", "Ti", "Ti", "La", "Ti", "Ti", "Ti", "Ti", "Ti", "Ti", "Ti", "Ti", "Ti", "Ti", "Ti", "Ti", "Ti", "Ti", "Ti", "Ti", "Ti", "Ti", "Ti", "Ti", "Ti", "Ti", "Ti", "Ti", "Ti", "Ti", "Ti", "Ti", "Ti", "Ti", "Ti", "Ti", "Ti", "Ti", "Ti", "Ti", "Ti", "Ti", "Ti", "Ti", "Ti", "Ti", "Ti", "Ti", "Ti", "Ti", "Ti", "Ti"], "cell": [[8.8053, 0.0, 0.0], [-1.46755, 5.287906, 0.0], [-0.073378, 0.969449, 31.313173]], "positions": [[3.495491, 5.427685, 23.612627], [3.497811, 1.718983, 25.502171], [2.02566, 4.22268, 25.800318], [0.564423, 2.971492, 27.882846], [3.492025, 5.741407, 27.865482], [2.018477, 4.261597, 30.033574], [0.640839, 1.760329, 30.219559], [3.461077, 4.437829, 0.953155], [2.078691, 1.932707, 1.284176], [0.644399, 0.509707, 3.563451], [3.568166, 3.269911, 3.39123], [2.105135, 2.05429, 5.536831], [3.555771, 4.542676, 5.853611], [0.630455, 0.850299, 7.751316], [2.036567, 2.959404, 23.255972], [0.564743, 1.347067, 21.398737], [3.510553, 4.187419, 21.037279], [2.040344, 2.550813, 19.191473], [2.048905, 5.399742, 18.812416], [3.515639, 3.75496, 16.976353], [2.057635, 1.317746, 16.599687], [2.05756, 4.960067, 14.764711], [0.599346, 2.522619, 14.385695], [2.067628, 0.877155, 12.55112], [2.076034, 3.726267, 12.175157], [0.611693, 2.087864, 10.328553], [3.550403, 4.931703, 9.966198], [2.086372, 3.31247, 8.096673], [6.426802, 5.42516, 23.596729], [6.441882, 1.720324, 25.496777], [4.970989, 4.230917, 25.824359], [3.475605, 2.948358, 27.927799], [6.432868, 5.785268, 27.957449], [4.892897, 4.240991, 29.98935], [3.494809, 1.734638, 30.345782], [6.488908, 4.529983, 1.004449], [4.984709, 1.837632, 1.299809], [3.564522, 0.478523, 3.493397], [6.486335, 3.223295, 3.496712], [5.02197, 2.043416, 5.551823], [6.495987, 4.532582, 5.903966], [3.555766, 0.844713, 7.75539], [4.965811, 2.960215, 23.271507], [3.503225, 1.344396, 21.398005], [6.441014, 4.187639, 21.030125], [4.974525, 2.551378, 19.186786], [4.982346, 5.399807, 18.811603], [6.451095, 3.755516, 16.975995], [4.99294, 1.317594, 16.597221], [4.993147, 4.960349, 14.763121], [3.534612, 2.523217, 14.385872], [5.001359, 0.878103, 12.552089], [5.011062, 3.728256, 12.171661], [3.541784, 2.088512, 10.329505], [6.486553, 4.932882, 9.956738], [5.011875, 3.309553, 8.108511], [0.563085, 5.424214, 23.610568], [0.547107, 1.720842, 25.47139], [-0.929685, 4.238298, 25.811183], [6.412603, 2.975596, 27.910558], [0.550682, 5.754114, 27.852425], [-0.848377, 4.211765, 29.994596], [6.333921, 1.804774, 30.294028], [0.708671, 4.479814, 0.966977], [8.044808, 1.983616, 1.337478], [6.478651, 0.484946, 3.571329], [0.62987, 3.295311, 3.395654], [7.961753, 2.042341, 5.553411], [0.623232, 4.551521, 5.866517], [6.488222, 0.850432, 7.755658], [7.901065, 2.960327, 23.265981], [6.433791, 1.348645, 21.396157], [0.569653, 4.188196, 21.033666], [7.910544, 2.550652, 19.188259], [-0.886659, 5.399991, 18.812235], [0.580988, 3.754644, 16.977317], [7.927705, 1.317597, 16.597499], [-0.877456, 4.959657, 14.763183], [6.470196, 2.523008, 14.38403], [7.938337, 0.877202, 12.548641], [-0.858657, 3.727238, 12.171367], [6.479154, 2.088229, 10.331506], [0.617646, 4.929911, 9.964654], [-0.843603, 3.31086, 8.108788]]}, "relaxed_by_dft_angstrom": {"symbols": ["Ti", "Ti", "Ti", "Ti", "Ti", "Ti", "Ti", "Ti", "Ti", "Ti", "Ti", "Ti", "Ti", "Ti", "Ti", "Ti", "Ti", "Ti", "Ti", "Ti", "Ti", "Ti", "Ti", "Ti", "Ti", "Ti", "Ti", "Ti", "Ti", "Ti", "Ti", "Ti", "Ti", "Ti", "Ti", "La", "Ti", "Ti", "Ti", "Ti", "Ti", "Ti", "Ti", "Ti", "Ti", "Ti", "Ti", "Ti", "Ti", "Ti", "Ti", "Ti", "Ti", "Ti", "Ti", "Ti", "Ti", "Ti", "Ti", "Ti", "Ti", "Ti", "Ti", "Ti", "Ti", "Ti", "Ti", "Ti", "Ti", "Ti", "Ti", "Ti", "Ti", "Ti", "Ti", "Ti", "Ti", "Ti", "Ti", "Ti", "Ti", "Ti", "Ti", "Ti"], "cell": [[8.8053, 0.0, 0.0], [-1.46755, 5.287906, 0.0], [-0.073378, 0.969449, 31.313173]], "positions": [[3.492418, 5.412752, 23.609651], [3.498701, 1.716107, 25.493282], [2.019196, 4.215622, 25.800398], [0.570937, 2.94728, 27.896764], [3.48987, 5.706159, 27.872925], [1.971161, 4.245792, 30.028928], [0.657467, 1.685006, 30.216687], [3.458651, 4.389486, 0.89097], [2.099535, 1.933539, 1.256619], [0.652183, 0.543538, 3.622101], [3.573061, 3.270705, 3.379793], [2.118432, 2.069691, 5.55251], [3.541882, 4.584261, 5.853461], [0.62356, 0.866412, 7.751206], [2.038595, 2.944206, 23.256184], [0.56646, 1.336619, 21.398602], [3.514788, 4.178929, 21.036719], [2.046004, 2.545202, 19.191437], [2.051831, 5.391801, 18.810124], [3.521033, 3.752903, 16.974125], [2.057534, 1.316337, 16.600378], [2.058084, 4.963254, 14.765462], [0.597528, 2.525203, 14.385251], [2.065788, 0.886005, 12.549322], [2.071651, 3.736405, 12.17771], [0.608796, 2.100637, 10.330455], [3.547733, 4.947627, 9.968327], [2.085926, 3.330732, 8.100323], [6.426848, 5.414891, 23.593268], [6.432535, 1.709848, 25.48915], [4.969381, 4.223464, 25.815291], [3.474502, 2.912617, 27.91862], [6.419803, 5.772772, 27.956892], [4.897061, 4.211595, 30.005462], [3.481574, 1.739809, 30.318196], [6.417286, 4.622204, 1.082942], [4.992326, 1.816168, 1.276747], [3.562858, 0.513923, 3.542281], [6.512232, 3.202125, 3.461495], [5.013038, 2.080109, 5.561684], [6.494174, 4.568356, 5.87087], [3.556319, 0.862192, 7.763646], [4.968807, 2.946648, 23.264787], [3.506186, 1.335408, 21.391597], [6.446226, 4.176444, 21.028096], [4.977829, 2.544821, 19.186759], [4.985134, 5.393441, 18.812932], [6.455165, 3.753698, 16.977329], [4.994667, 1.315683, 16.598352], [4.994101, 4.963579, 14.762899], [3.53219, 2.525847, 14.385548], [5.001506, 0.886295, 12.552108], [5.008034, 3.735564, 12.175333], [3.538201, 2.102731, 10.333863], [6.481751, 4.947272, 9.96031], [5.009395, 3.330942, 8.105783], [0.568871, 5.412457, 23.609387], [0.554048, 1.706606, 25.476462], [-0.932494, 4.216888, 25.820029], [6.390835, 2.961698, 27.893063], [0.535714, 5.719185, 27.861031], [-0.86589, 4.149109, 29.988916], [6.303137, 1.758879, 30.235942], [0.741954, 4.49232, 0.97691], [8.108692, 2.061395, 1.311806], [6.477368, 0.519457, 3.652585], [0.665548, 3.281749, 3.393737], [7.969948, 2.067136, 5.567693], [0.631183, 4.578427, 5.871729], [6.488856, 0.86539, 7.747577], [7.905477, 2.954501, 23.266579], [6.441751, 1.338764, 21.396888], [0.574309, 4.176895, 21.034481], [7.916942, 2.5442, 19.185257], [-0.881505, 5.393592, 18.813702], [0.583308, 3.753144, 16.974872], [7.928431, 1.315141, 16.597942], [-0.875631, 4.962764, 14.762512], [6.467947, 2.526597, 14.386801], [7.934375, 0.885579, 12.547786], [-0.863325, 3.735755, 12.173047], [6.474706, 2.10316, 10.327376], [0.613764, 4.94321, 9.965363], [-0.85177, 3.32919, 8.106525]]}}, {"cell": "clean Σ7(0001) twist boundary", "k_mesh": [5, 5, 1], "energy_eV": -210364.32520815844, "stress_GPa": [[0.4088, 0.0046, 0.0438], [0.0046, 0.4026, -0.0083], [0.0438, -0.0083, -0.0734]], "total_site_moment_bohr_magnetons": 0.0, "start_made_by": "relaxation in the learned potential PET-MAD", "start_angstrom": {"symbols": ["Ti", "Ti", "Ti", "Ti", "Ti", "Ti", "Ti", "Ti", "Ti", "Ti", "Ti", "Ti", "Ti", "Ti", "Ti", "Ti", "Ti", "Ti", "Ti", "Ti", "Ti", "Ti", "Ti", "Ti", "Ti", "Ti", "Ti", "Ti", "Ti", "Ti", "Ti", "Ti", "Ti", "Ti", "Ti", "Ti", "Ti", "Ti", "Ti", "Ti", "Ti", "Ti", "Ti", "Ti", "Ti", "Ti", "Ti", "Ti", "Ti", "Ti", "Ti", "Ti", "Ti", "Ti", "Ti", "Ti", "Ti", "Ti", "Ti", "Ti", "Ti", "Ti", "Ti", "Ti", "Ti", "Ti", "Ti", "Ti", "Ti", "Ti", "Ti", "Ti", "Ti", "Ti", "Ti", "Ti", "Ti", "Ti", "Ti", "Ti", "Ti", "Ti", "Ti", "Ti"], "cell": [[7.33775, 2.541871, 0.0], [1.46755, 7.625613, 0.0], [-0.807153, 4.109358, 27.962689]], "positions": [[0.026623, 4.550749, 22.176398], [5.825414, 6.242931, 24.492771], [1.443164, 7.153359, 22.154396], [-0.039264, 6.23098, 24.472934], [2.839313, 9.519885, 22.172895], [1.373653, 8.772107, 24.494245], [2.772875, 4.527202, 22.146873], [2.87773, 11.276286, 24.491378], [4.385766, 6.988224, 22.151148], [2.867953, 6.221687, 24.470263], [5.801226, 9.612466, 22.259482], [4.328165, 8.735731, 24.47146], [7.204472, 12.22364, 22.175711], [5.783534, 11.327519, 24.471704], [-0.05712, 4.52746, 26.816563], [8.087363, 9.731562, 1.180415], [1.414667, 7.071048, 26.822029], [0.752149, 2.10999, 1.174958], [2.874695, 9.606024, 26.821847], [2.220345, 4.650887, 1.187647], [4.339095, 12.153985, 26.8162], [3.68633, 7.198532, 1.180938], [4.343913, 7.060491, 26.81604], [3.691148, 2.105037, 1.180778], [5.809898, 9.608135, 26.809331], [5.155548, 4.652999, 1.175131], [7.278094, 12.149033, 26.82202], [6.615577, 7.187975, 1.174949], [2.20483, 8.016091, 3.504207], [8.003621, 9.708273, 5.82058], [2.246709, 2.931503, 3.525274], [0.825771, 2.035382, 5.821267], [3.702078, 5.523291, 3.525518], [2.229017, 4.646557, 5.737496], [5.16229, 8.037336, 3.526715], [3.644477, 7.270799, 5.84583], [5.152513, 2.982736, 3.5056], [5.257368, 9.73182, 5.850105], [6.65659, 5.486916, 3.502733], [5.19093, 4.739137, 5.824083], [8.069507, 8.028043, 3.524044], [6.587079, 7.105664, 5.842582], [1.187914, 5.883676, 19.805427], [6.852117, 8.249996, 17.506863], [4.00826, 4.930708, 19.802612], [2.271343, 4.645324, 17.484077], [0.864103, 8.848567, 19.831449], [6.462654, 11.196822, 17.506618], [3.422934, 7.851151, 19.801925], [1.804136, 7.528878, 17.486944], [6.150036, 6.64869, 19.827175], [4.536603, 6.490963, 17.485551], [3.073543, 10.793614, 19.823926], [-0.062819, 2.831692, 17.508059], [5.809677, 9.610839, 19.71884], [4.107738, 9.386911, 17.505388], [1.18703, 5.976793, 15.156475], [6.843214, 8.282229, 12.840503], [3.912207, 4.888755, 15.156302], [2.230226, 4.648986, 12.827987], [8.110665, 11.428146, 15.162122], [6.428339, 11.178031, 12.840684], [3.492051, 7.798444, 15.161759], [1.814521, 7.558761, 12.834696], [6.215722, 6.700261, 15.162282], [4.538192, 6.460579, 12.835219], [1.601905, 3.080992, 15.156294], [-0.080422, 2.830876, 12.834856], [5.800017, 9.610037, 15.168991], [4.118037, 9.370268, 12.840676], [1.178126, 6.009026, 10.490115], [6.842329, 8.375347, 8.191551], [3.922505, 4.872112, 10.49159], [2.220566, 4.648183, 8.278138], [8.093062, 11.42733, 10.488919], [4.9567, 3.465408, 8.173052], [3.493641, 7.768059, 10.511427], [1.880207, 7.610332, 8.169803], [6.226108, 6.730145, 10.510034], [4.607309, 6.407872, 8.195053], [1.567589, 3.0622, 10.49036], [7.16614, 5.410455, 8.165529], [5.7589, 9.613698, 10.512901], [4.021983, 9.328314, 8.194366]]}, "relaxed_by_dft_angstrom": {"symbols": ["Ti", "Ti", "Ti", "Ti", "Ti", "Ti", "Ti", "Ti", "Ti", "Ti", "Ti", "Ti", "Ti", "Ti", "Ti", "Ti", "Ti", "Ti", "Ti", "Ti", "Ti", "Ti", "Ti", "Ti", "Ti", "Ti", "Ti", "Ti", "Ti", "Ti", "Ti", "Ti", "Ti", "Ti", "Ti", "Ti", "Ti", "Ti", "Ti", "Ti", "Ti", "Ti", "Ti", "Ti", "Ti", "Ti", "Ti", "Ti", "Ti", "Ti", "Ti", "Ti", "Ti", "Ti", "Ti", "Ti", "Ti", "Ti", "Ti", "Ti", "Ti", "Ti", "Ti", "Ti", "Ti", "Ti", "Ti", "Ti", "Ti", "Ti", "Ti", "Ti", "Ti", "Ti", "Ti", "Ti", "Ti", "Ti", "Ti", "Ti", "Ti", "Ti", "Ti", "Ti"], "cell": [[7.33775, 2.541871, 0.0], [1.46755, 7.625613, 0.0], [-0.807153, 4.109358, 27.962689]], "positions": [[0.007538, 4.531087, 22.194856], [5.830472, 6.239214, 24.503041], [1.451933, 7.139139, 22.212168], [-0.025719, 6.205534, 24.46635], [2.840224, 9.545436, 22.193443], [1.378052, 8.770845, 24.504069], [2.784829, 4.533236, 22.210653], [2.882158, 11.272352, 24.502992], [4.376082, 6.989799, 22.211891], [2.869798, 6.218972, 24.490351], [5.806058, 9.609981, 22.290383], [4.308313, 8.737464, 24.465899], [7.233891, 12.211301, 22.194242], [5.804477, 11.345759, 24.466899], [-0.050602, 4.526741, 26.825124], [8.080845, 9.732282, 1.171854], [1.408092, 7.073894, 26.839852], [0.749481, 2.105907, 1.159146], [2.868053, 9.599207, 26.83786], [2.221505, 4.652288, 1.194995], [4.342495, 12.149384, 26.834923], [3.684075, 7.195319, 1.170644], [4.346168, 7.063703, 26.826334], [3.687748, 2.109639, 1.162055], [5.808738, 9.606734, 26.801983], [5.16219, 4.659815, 1.159118], [7.280762, 12.153115, 26.837832], [6.622151, 7.185128, 1.157126], [2.199771, 8.019809, 3.493937], [8.022705, 9.727936, 5.802122], [2.225766, 2.913264, 3.530079], [0.796352, 2.047722, 5.802736], [3.72193, 5.521559, 3.531079], [2.224185, 4.649041, 5.706595], [5.160445, 8.040051, 3.506627], [3.654161, 7.269223, 5.785087], [5.148085, 2.986671, 3.493986], [5.245414, 9.725786, 5.786325], [6.652191, 5.488178, 3.492909], [5.190019, 4.713587, 5.803535], [8.055962, 8.053489, 3.530628], [6.578311, 7.119883, 5.78481], [1.196551, 5.907739, 19.784879], [6.871194, 8.244237, 17.512423], [3.976363, 4.930169, 19.78408], [2.26679, 4.645786, 17.474254], [0.855242, 8.858607, 19.767669], [6.449977, 11.221532, 17.511423], [3.433357, 7.825809, 19.783466], [1.798564, 7.526868, 17.47533], [6.159613, 6.646559, 19.766432], [4.530526, 6.489388, 17.475281], [3.060123, 10.783664, 19.766154], [-0.06554, 2.829856, 17.487971], [5.804268, 9.610326, 19.68794], [4.085717, 9.368309, 17.511972], [1.190667, 5.967999, 15.140462], [6.839576, 8.291023, 12.856516], [3.911244, 4.893536, 15.140491], [2.229669, 4.650717, 12.820639], [8.1058, 11.425136, 15.143399], [6.421177, 11.177827, 12.858508], [3.485732, 7.800195, 15.153199], [1.815423, 7.554941, 12.844989], [6.21482, 6.704081, 15.151989], [4.544511, 6.458828, 12.843779], [1.609066, 3.081195, 15.13847], [-0.075557, 2.833887, 12.853579], [5.800575, 9.608305, 15.176339], [4.118999, 9.365486, 12.856487], [1.159049, 6.014785, 10.484555], [6.833692, 8.351283, 8.212099], [3.944527, 4.890713, 10.485006], [2.225975, 4.648697, 8.309038], [8.095783, 11.429166, 10.509007], [4.970121, 3.475358, 8.230824], [3.499718, 7.769634, 10.521697], [1.87063, 7.612464, 8.230546], [6.23168, 6.732154, 10.521648], [4.596886, 6.433213, 8.213512], [1.580266, 3.03749, 10.485555], [7.175001, 5.400415, 8.229309], [5.763454, 9.613237, 10.522724], [4.05388, 9.328853, 8.212898]]}}, {"cell": "Σ7(0001) twist boundary with one La", "site": "in place of one Ti, 0.1 Å from site 1, with like sites only 2.60 Å apart, 10 neighbours at 2.77–3.10 Å and the next at 3.94", "energy_from_the_grain_eV": -0.562, "k_mesh": [5, 5, 1], "energy_eV": -214123.46176673824, "stress_GPa": [[-0.6767, 0.0062, 0.0449], [0.0062, -0.6721, -0.0097], [0.0449, -0.0097, -0.8199]], "total_site_moment_bohr_magnetons": 0.0, "start_made_by": "relaxation in the learned potential PET-MAD", "start_angstrom": {"symbols": ["Ti", "Ti", "Ti", "Ti", "Ti", "Ti", "Ti", "Ti", "Ti", "Ti", "Ti", "Ti", "Ti", "Ti", "Ti", "Ti", "Ti", "Ti", "Ti", "Ti", "Ti", "Ti", "Ti", "Ti", "Ti", "Ti", "Ti", "Ti", "Ti", "Ti", "Ti", "Ti", "Ti", "Ti", "Ti", "Ti", "Ti", "Ti", "Ti", "Ti", "Ti", "Ti", "Ti", "Ti", "Ti", "Ti", "Ti", "Ti", "Ti", "Ti", "Ti", "Ti", "Ti", "Ti", "Ti", "Ti", "Ti", "Ti", "Ti", "Ti", "Ti", "Ti", "Ti", "Ti", "Ti", "Ti", "Ti", "Ti", "Ti", "Ti", "Ti", "Ti", "Ti", "La", "Ti", "Ti", "Ti", "Ti", "Ti", "Ti", "Ti", "Ti", "Ti", "Ti"], "cell": [[7.33775, 2.541871, 0.0], [1.46755, 7.625613, 0.0], [-0.807153, 4.109358, 27.962689]], "positions": [[0.005281, 4.534993, 22.199443], [5.827883, 6.243709, 24.498985], [1.450484, 7.139901, 22.218016], [-0.028564, 6.210893, 24.463437], [2.837906, 9.546048, 22.193776], [1.375156, 8.776162, 24.501034], [2.782888, 4.534739, 22.211519], [2.880485, 11.276378, 24.498825], [4.377168, 6.987424, 22.212247], [2.867502, 6.222587, 24.487645], [5.804458, 9.613323, 22.29208], [4.304973, 8.740305, 24.462024], [7.233374, 12.212888, 22.196788], [5.800583, 11.350678, 24.464049], [-0.051006, 4.528508, 26.812956], [8.082858, 9.737669, 1.15446], [1.410067, 7.075163, 26.82715], [0.748198, 2.108424, 1.141268], [2.86892, 9.603999, 26.82392], [2.222185, 4.656185, 1.168134], [4.342355, 12.152298, 26.824154], [3.684383, 7.204728, 1.154944], [4.345481, 7.066989, 26.813973], [3.695252, 2.110875, 1.147077], [5.80918, 9.609376, 26.789456], [5.165009, 4.66101, 1.141389], [7.278398, 12.154917, 26.824741], [6.618417, 7.184704, 1.142073], [2.201681, 8.016873, 3.476027], [8.019097, 9.727271, 5.789674], [2.225853, 2.902856, 3.489662], [0.802443, 2.040271, 5.789078], [3.734091, 5.52341, 3.489198], [2.22811, 4.646448, 5.602652], [5.163023, 8.039487, 3.499268], [3.657631, 7.245663, 5.769007], [5.149917, 2.987881, 3.476825], [5.230043, 9.732884, 5.769409], [6.656503, 5.490064, 3.474358], [5.199502, 4.71503, 5.789357], [8.050826, 8.060567, 3.490732], [6.598936, 7.127871, 5.772574], [1.205306, 5.907673, 19.799024], [6.875796, 8.242873, 17.535136], [3.982509, 4.928743, 19.797092], [2.269116, 4.646228, 17.489532], [0.862183, 8.859014, 19.782265], [6.452343, 11.223096, 17.530549], [3.438403, 7.827437, 19.794464], [1.799084, 7.526822, 17.496425], [6.167358, 6.642403, 19.781133], [4.532235, 6.489334, 17.497762], [3.07094, 10.78044, 19.775367], [-0.061979, 2.827554, 17.508182], [5.813141, 9.606803, 19.702103], [4.088649, 9.369395, 17.532495], [1.198884, 5.96777, 15.168751], [6.836054, 8.305992, 12.89614], [3.91001, 4.892968, 15.16907], [2.231296, 4.653569, 12.817276], [8.109597, 11.427439, 15.169965], [6.426449, 11.159568, 12.89261], [3.490845, 7.802184, 15.186471], [1.832039, 7.568523, 12.879992], [6.217809, 6.708331, 15.186232], [4.56166, 6.459557, 12.88369], [1.612866, 3.089556, 15.165922], [-0.091388, 2.841389, 12.887881], [5.802765, 9.607758, 15.209672], [4.111113, 9.355683, 12.895697], [1.091665, 6.105359, 10.590913], [6.766637, 8.395046, 8.224327], [4.061814, 4.909075, 10.594539], [2.236927, 4.64976, 8.337907], [8.099107, 11.42944, 10.546205], [5.05851, 3.403222, 8.21051], [3.512116, 7.705035, 10.540609], [1.890409, 7.711639, 8.212917], [6.28695, 6.773967, 10.540352], [4.676803, 6.466689, 8.218386], [1.540884, 2.936742, 10.591762], [7.083988, 5.357427, 8.210797], [5.704896, 9.637765, 10.541242], [4.050153, 9.243883, 8.220207]]}, "relaxed_by_dft_angstrom": {"symbols": ["Ti", "Ti", "Ti", "Ti", "Ti", "Ti", "Ti", "Ti", "Ti", "Ti", "Ti", "Ti", "Ti", "Ti", "Ti", "Ti", "Ti", "Ti", "Ti", "Ti", "Ti", "Ti", "Ti", "Ti", "Ti", "Ti", "Ti", "Ti", "Ti", "Ti", "Ti", "Ti", "Ti", "Ti", "Ti", "Ti", "Ti", "Ti", "Ti", "Ti", "Ti", "Ti", "Ti", "Ti", "Ti", "Ti", "Ti", "Ti", "Ti", "Ti", "Ti", "Ti", "Ti", "Ti", "Ti", "Ti", "Ti", "Ti", "Ti", "Ti", "Ti", "Ti", "Ti", "Ti", "Ti", "Ti", "Ti", "Ti", "Ti", "Ti", "Ti", "Ti", "Ti", "La", "Ti", "Ti", "Ti", "Ti", "Ti", "Ti", "Ti", "Ti", "Ti", "Ti"], "cell": [[7.33775, 2.541871, 0.0], [1.46755, 7.625613, 0.0], [-0.807153, 4.109358, 27.962689]], "positions": [[0.007253, 4.533156, 22.19786], [5.831907, 6.241679, 24.497973], [1.455017, 7.140469, 22.215706], [-0.024581, 6.206841, 24.46353], [2.841643, 9.546997, 22.195075], [1.378348, 8.771491, 24.497727], [2.784151, 4.535757, 22.214699], [2.88414, 11.272403, 24.498348], [4.376082, 6.988703, 22.216116], [2.870187, 6.219272, 24.483215], [5.806355, 9.611497, 22.293053], [4.308866, 8.737892, 24.463578], [7.232593, 12.211357, 22.197139], [5.804281, 11.34702, 24.465427], [-0.050064, 4.52695, 26.811666], [8.076854, 9.734404, 1.150705], [1.408146, 7.075432, 26.827006], [0.750517, 2.103249, 1.138202], [2.86964, 9.600829, 26.8253], [2.221686, 4.653068, 1.16751], [4.342544, 12.15082, 26.82516], [3.682474, 7.195034, 1.150143], [4.346314, 7.065658, 26.812359], [3.687432, 2.113009, 1.140994], [5.810562, 9.608744, 26.787571], [5.165807, 4.663594, 1.137931], [7.281383, 12.155937, 26.825021], [6.624361, 7.185147, 1.136099], [2.192592, 8.014563, 3.459624], [7.995739, 9.745017, 5.791979], [2.214074, 2.906953, 3.501798], [0.799459, 2.016568, 5.791984], [3.735406, 5.515456, 3.502406], [2.224074, 4.650953, 5.645194], [5.162145, 8.041677, 3.4823], [3.651771, 7.278681, 5.755645], [5.146626, 2.997615, 3.459538], [5.255089, 9.727481, 5.757068], [6.663165, 5.487229, 3.458749], [5.218081, 4.732063, 5.79143], [8.056983, 8.069588, 3.502119], [6.573686, 7.115385, 5.756109], [1.199803, 5.906973, 19.800919], [6.878035, 8.242933, 17.535615], [3.977817, 4.928287, 19.802306], [2.27075, 4.644741, 17.489984], [0.859463, 8.860876, 19.786519], [6.454302, 11.228437, 17.533687], [3.437016, 7.830606, 19.80051], [1.794917, 7.524248, 17.501476], [6.161572, 6.642808, 19.78247], [4.530029, 6.486265, 17.502256], [3.062457, 10.784796, 19.781663], [-0.054948, 2.826236, 17.51542], [5.810118, 9.609235, 19.705221], [4.089093, 9.37374, 17.534875], [1.210508, 5.96427, 15.16924], [6.82647, 8.301078, 12.910574], [3.903257, 4.880623, 15.169126], [2.233075, 4.651535, 12.775207], [8.11047, 11.42454, 15.175079], [6.443323, 11.141441, 12.885138], [3.489124, 7.801113, 15.20409], [1.843403, 7.588473, 12.872248], [6.216426, 6.701702, 15.203634], [4.568482, 6.471077, 12.899671], [1.607575, 3.097485, 15.165989], [-0.11208, 2.837306, 12.879836], [5.806136, 9.606554, 15.226553], [4.123134, 9.345625, 12.911058], [1.051883, 6.139199, 10.630455], [6.756984, 8.423349, 8.190905], [4.111043, 4.9262, 10.632868], [2.231624, 4.647891, 8.412974], [8.100346, 11.430353, 10.534085], [5.049918, 3.383221, 8.15435], [3.521021, 7.694535, 10.554935], [1.917432, 7.724096, 8.155389], [6.292388, 6.785406, 10.55422], [4.703858, 6.468972, 8.191935], [1.533323, 2.880678, 10.631814], [7.061195, 5.38277, 8.153486], [5.693424, 9.637242, 10.555859], [4.035921, 9.222047, 8.190259]]}}, {"cell": "Σ7(0001) twist boundary with one La", "site": "in place of one Ti, 0.0 Å from site 7, with like sites only 2.86 Å apart, 12 neighbours at 3.00–3.06 Å and the next at 4.06", "energy_from_the_grain_eV": -0.097, "k_mesh": [5, 5, 1], "energy_eV": -214122.98273369373, "stress_GPa": [[-0.5822, -0.0101, 0.039], [-0.0101, -0.6059, 0.0111], [0.039, 0.0111, -1.1213]], "total_site_moment_bohr_magnetons": 0.0, "start_made_by": "relaxation in the learned potential PET-MAD", "start_angstrom": {"symbols": ["Ti", "Ti", "Ti", "Ti", "Ti", "Ti", "Ti", "Ti", "Ti", "Ti", "Ti", "Ti", "Ti", "Ti", "Ti", "Ti", "Ti", "Ti", "Ti", "La", "Ti", "Ti", "Ti", "Ti", "Ti", "Ti", "Ti", "Ti", "Ti", "Ti", "Ti", "Ti", "Ti", "Ti", "Ti", "Ti", "Ti", "Ti", "Ti", "Ti", "Ti", "Ti", "Ti", "Ti", "Ti", "Ti", "Ti", "Ti", "Ti", "Ti", "Ti", "Ti", "Ti", "Ti", "Ti", "Ti", "Ti", "Ti", "Ti", "Ti", "Ti", "Ti", "Ti", "Ti", "Ti", "Ti", "Ti", "Ti", "Ti", "Ti", "Ti", "Ti", "Ti", "Ti", "Ti", "Ti", "Ti", "Ti", "Ti", "Ti", "Ti", "Ti", "Ti", "Ti"], "cell": [[7.33775, 2.541871, 0.0], [1.46755, 7.625613, 0.0], [-0.807153, 4.109358, 27.962689]], "positions": [[0.003797, 4.530122, 22.16608], [5.815303, 6.245879, 24.471104], [1.455781, 7.141393, 22.190758], [-0.024713, 6.193081, 24.43445], [2.835084, 9.541982, 22.168674], [1.377396, 8.773516, 24.499195], [2.787885, 4.529984, 22.195302], [2.86788, 11.292047, 24.473423], [4.38107, 6.987647, 22.179345], [2.888054, 6.224117, 24.462368], [5.809661, 9.60778, 22.26033], [4.317654, 8.749513, 24.435751], [7.234348, 12.206723, 22.173547], [5.795792, 11.328664, 24.441176], [-0.07855, 4.477361, 26.813248], [8.004933, 9.79139, 1.177404], [1.406283, 6.980739, 26.740335], [0.741965, 2.015347, 1.166083], [2.951179, 9.650022, 26.737055], [2.228438, 4.65382, 1.205199], [4.342736, 12.149747, 26.806858], [3.716375, 7.258073, 1.178777], [4.314515, 7.114764, 26.813904], [3.724333, 2.04934, 1.168942], [5.871054, 9.612728, 26.793257], [5.24429, 4.703177, 1.163229], [7.197668, 12.20577, 26.743392], [6.552533, 7.186602, 1.165712], [2.170352, 7.973124, 3.521966], [8.007687, 9.740265, 5.847038], [2.219839, 2.809289, 3.633144], [0.794518, 2.035585, 5.845657], [3.812144, 5.575432, 3.636352], [2.21862, 4.652654, 5.717814], [5.156255, 8.041795, 3.550358], [3.646439, 7.281601, 5.828081], [5.115696, 3.037908, 3.519618], [5.253541, 9.731181, 5.823306], [6.706329, 5.493211, 3.52026], [5.200446, 4.72351, 5.84564], [7.96009, 8.113652, 3.632341], [6.565332, 7.112213, 5.828872], [1.205849, 5.90873, 19.77369], [6.876283, 8.243506, 17.508413], [3.98309, 4.9303, 19.777058], [2.272022, 4.645606, 17.472786], [0.865365, 8.860792, 19.763049], [6.454377, 11.223289, 17.508335], [3.43869, 7.82965, 19.769829], [1.802092, 7.527753, 17.473094], [6.168845, 6.645344, 19.751301], [4.533736, 6.48986, 17.47264], [3.072526, 10.781943, 19.754658], [-0.060681, 2.82894, 17.48515], [5.815558, 9.608186, 19.674648], [4.090637, 9.368419, 17.507828], [1.196074, 5.968825, 15.146231], [6.843927, 8.290595, 12.872534], [3.915995, 4.895234, 15.146814], [2.234297, 4.649529, 12.834434], [8.11195, 11.42696, 15.150232], [6.425937, 11.177931, 12.873089], [3.491341, 7.801485, 15.158484], [1.818692, 7.554101, 12.861008], [6.219447, 6.704787, 15.157235], [4.548121, 6.457882, 12.859225], [1.614413, 3.083239, 15.144185], [-0.070082, 2.832211, 12.868237], [5.806616, 9.610048, 15.181624], [4.123138, 9.365861, 12.872004], [1.166763, 6.012663, 10.508489], [6.839133, 8.346093, 8.254178], [3.948083, 4.888663, 10.506076], [2.231936, 4.646232, 8.329078], [8.099843, 11.427539, 10.533235], [4.976545, 3.469517, 8.257541], [3.504152, 7.770158, 10.547538], [1.877027, 7.606898, 8.265333], [6.237301, 6.73123, 10.547055], [4.601634, 6.435326, 8.249539], [1.584375, 3.039072, 10.506861], [7.177799, 5.399393, 8.260488], [5.76808, 9.613226, 10.546551], [4.06193, 9.324827, 8.24983]]}, "relaxed_by_dft_angstrom": {"symbols": ["Ti", "Ti", "Ti", "Ti", "Ti", "Ti", "Ti", "Ti", "Ti", "Ti", "Ti", "Ti", "Ti", "Ti", "Ti", "Ti", "Ti", "Ti", "Ti", "La", "Ti", "Ti", "Ti", "Ti", "Ti", "Ti", "Ti", "Ti", "Ti", "Ti", "Ti", "Ti", "Ti", "Ti", "Ti", "Ti", "Ti", "Ti", "Ti", "Ti", "Ti", "Ti", "Ti", "Ti", "Ti", "Ti", "Ti", "Ti", "Ti", "Ti", "Ti", "Ti", "Ti", "Ti", "Ti", "Ti", "Ti", "Ti", "Ti", "Ti", "Ti", "Ti", "Ti", "Ti", "Ti", "Ti", "Ti", "Ti", "Ti", "Ti", "Ti", "Ti", "Ti", "Ti", "Ti", "Ti", "Ti", "Ti", "Ti", "Ti", "Ti", "Ti", "Ti", "Ti"], "cell": [[7.33775, 2.541871, 0.0], [1.46755, 7.625613, 0.0], [-0.807153, 4.109358, 27.962689]], "positions": [[0.009229, 4.528442, 22.141862], [5.819777, 6.251504, 24.448662], [1.469526, 7.150724, 22.182606], [-0.019834, 6.19308, 24.415106], [2.837886, 9.542907, 22.166265], [1.379647, 8.769027, 24.50301], [2.790861, 4.530887, 22.201136], [2.863249, 11.290002, 24.46095], [4.377993, 6.982248, 22.158936], [2.900705, 6.226948, 24.444788], [5.814993, 9.60321, 22.239271], [4.32364, 8.741242, 24.413875], [7.243786, 12.195559, 22.170466], [5.797102, 11.315941, 24.426714], [-0.077915, 4.492759, 26.784572], [7.993304, 9.794332, 1.182348], [1.39711, 6.961683, 26.732463], [0.734672, 2.006012, 1.170536], [2.971129, 9.649041, 26.732216], [2.218289, 4.653325, 1.227777], [4.336536, 12.148647, 26.789726], [3.724171, 7.250033, 1.171763], [4.3271, 7.104801, 26.786632], [3.70735, 2.042805, 1.159903], [5.84766, 9.606261, 26.760444], [5.252251, 4.702091, 1.167754], [7.181894, 12.221214, 26.729669], [6.547676, 7.19617, 1.155031], [2.171267, 7.986755, 3.546631], [8.022114, 9.746039, 5.875554], [2.210756, 2.794363, 3.638512], [0.784501, 2.040015, 5.876058], [3.834373, 5.576939, 3.639733], [2.224022, 4.651945, 5.707289], [5.158294, 8.044642, 3.554616], [3.649812, 7.311405, 5.846009], [5.12728, 3.030062, 3.546859], [5.282346, 9.713723, 5.847968], [6.693466, 5.485115, 3.543154], [5.204997, 4.709028, 5.876213], [7.95618, 8.131288, 3.636414], [6.550834, 7.098533, 5.841242], [1.198134, 5.914283, 19.767037], [6.877942, 8.244092, 17.498756], [3.973892, 4.932852, 19.780589], [2.275482, 4.645937, 17.471725], [0.858385, 8.866249, 19.754412], [6.457072, 11.228857, 17.504727], [3.436234, 7.838461, 19.765967], [1.799255, 7.528125, 17.470812], [6.162039, 6.65041, 19.738592], [4.532046, 6.490621, 17.469539], [3.056776, 10.792323, 19.755382], [-0.056863, 2.827599, 17.48526], [5.808523, 9.612817, 19.66352], [4.09142, 9.370698, 17.500746], [1.198774, 5.964284, 15.146144], [6.846533, 8.291316, 12.874569], [3.916219, 4.891733, 15.148099], [2.236007, 4.649148, 12.833151], [8.112192, 11.42157, 15.149973], [6.425588, 11.179575, 12.877146], [3.49069, 7.799088, 15.160815], [1.821287, 7.550327, 12.863499], [6.218136, 6.700741, 15.158538], [4.552608, 6.455889, 12.862278], [1.616397, 3.08172, 15.14544], [-0.065208, 2.83385, 12.872153], [5.808444, 9.607777, 15.183825], [4.124133, 9.364606, 12.875054], [1.164618, 6.009832, 10.509281], [6.833064, 8.349385, 8.254148], [3.944305, 4.89101, 10.510647], [2.22814, 4.649478, 8.325824], [8.100309, 11.429016, 10.541209], [4.97906, 3.467765, 8.278889], [3.506177, 7.76819, 10.558935], [1.877401, 7.624432, 8.277416], [6.236616, 6.732217, 10.557294], [4.597705, 6.437819, 8.260063], [1.588256, 3.039522, 10.510386], [7.167475, 5.400012, 8.276462], [5.76779, 9.611741, 10.558712], [4.059803, 9.328479, 8.257203]]}}], "run_times": ["r²SCAN lattice constants in the DFT code (2 atoms): 86 s on 16 vCPUs (Intel Xeon).", "r²SCAN equation of state in the DFT code (2 atoms): 23 s on 16 vCPUs (Intel Xeon).", "vibrations with the learned potential PET-MAD (96 atoms): 45 s on 16 vCPUs (AMD EPYC).", "search for sites, and vibrations, with the learned potential PET-MAD, 4 runs (84 to 112 atoms): 90 to 337 s each on 16 vCPUs (AMD EPYC, Intel Xeon).", "r²SCAN relaxation, 13 runs (84 to 112 atoms): 31 to 1,400 s each on 16 vCPUs (AMD EPYC).", "search for the boundary's structure with the learned potential PET-MAD, 3 runs (84 to 112 atoms): 113 to 236 s each on 16 vCPUs (AMD EPYC, Intel Xeon)."]}